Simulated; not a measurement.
{"material": "Mg in Pt at 500 K", "family": "solutes at the grain boundaries of a chip's metals", "design": {"metal": "Pt", "solute": "Mg", "kelvin": 500}, "subject": "A solute's segregation to high-angle grain boundaries of a metal", "method": "The DFT code: r²SCAN with PAW at 420 eV and Gaussian smearing of 0.2 eV, extrapolated to none, with spin where the host is Ni, and a starting spin on solutes that may keep one. One solute lies in a cube of 108 atoms, or at one of three high-angle boundaries in a periodic bicrystal of 88 to 100. The learned potential PET-OMat (or PET-MAD, for O and F in Ni) picks up to four sites at each, and DFT relaxes them. The boundaries' widths, the harmonic vibrations and the thermal expansion come from such a potential. White and Coghlan's isotherm combines the sites. Each energy is corrected, from DFT's stress, for the strain that the cell would release if the grain could swell or the boundary widen. The boundary's stiffness is the potential's.", "check_against_measurements": {"summary": "Fourteen pairs, eleven in Cu or Ni and one each in Al, Pt and Nb, were compared with tracer diffusion, Auger spectra, microanalysis and boundary energies (among them Divinski and co-workers' on Ag, Bi, Ge and Ni in Cu), whose methods can differ by 0.3 eV, and by 0.9 for Fe in Cu. The change between two solutes, which was tested only in Cu and Ni, was 0.28 eV off, against 0.46 for predicting no change (in Cu alone, 0.27 against 0.34), with 17 of 18 large changes in the right direction, and our values were on average 0.2 eV too strong, and up to 0.5, or 0.7 for Co in Nb, a metal that isn't offered because one of our boundaries in it is unsound. The measured values were about 0.6 of ours, so the error grows with the strength, and none stronger than −1.1 eV was checked outside Fe. In Fe, which isn't offered, ten pairs did worse than predicting no change (0.55 against 0.35). Six more pairs, whose measurements are probably only bounds, came out 0.2 to 0.7 eV stronger than those, and nothing checks a solute in Ag, the deepest site or the added volume. The clean boundaries' energies, which the reports print, failed a check against hot metals (0.92 J/m² in Cu, against 0.63).", "properties": {"free energy of segregation to the boundaries": {"bar": "missed, with an error in a change of 0.28 eV on the fourteen pairs that we picked after seeing the measurements and before calculating, which is just at the bar and beats the 0.46 of predicting no change, and of 0.47 eV, with 12 of 18 large changes in the right direction, under the rules as first written, where predicting no change gives 0.39", "least_change_taken_as_resolved": "0.55 eV"}}, "failed": {"a clean boundary's energy": "an error in a change of 0.60 in the logarithm, against a bar of 0.30 and 0.50 for predicting no change"}}, "limits": "Three ordered boundaries stand for a polycrystal's. The sites fill independently, so solutes neither attract nor repel one another, beyond their own images 7 to 10 Å away. Whether the solute would dissolve or precipitate isn't tested. A site is set aside if the boundary rebuilds around it and stays so without the solute. In the small cell one grain can slide about 1 Å towards a solute. Such sites are kept, and their number is rough. A solute with no preference comes out near −0.05 eV, since the sites that are counted can make several monolayers. A solute with spin starts from one state in each cell, and no lower one is sought. In test cells of non-magnetic metals, of which only Cu's had a grain boundary, other starts lowered none by more than 0.13 eV, except Co in Au (0.7 eV).", "values": [{"property": "volume that one dissolved atom adds", "value": -0.526, "unit": "Å³"}, {"property": "free energy of segregation to the boundaries", "value": 0.024, "unit": "eV"}, {"property": "segregation energy at the deepest site that was calculated", "value": -0.188, "unit": "eV"}], "free_energy_of_segregation_eV_by_kelvin": {"400": 0.01, "500": 0.024, "600": 0.039, "700": 0.054, "800": 0.068, "900": 0.081}, "report": "Pt is fcc here, with a = 3.940 Å and a bulk modulus of 272 GPa.\nIn the grain, Mg (in place of one Pt, 12 neighbours at 2.76 Å and the next at 3.94) changes the volume by -0.53 Å³, or -3% of one Pt atom's. The learned potential PET-OMat relaxed that cell, and r²SCAN relaxed it further.\nThe energy to move one Mg from the grain to each site, without vibrations, so that a negative one attracts it. The learned potential PET-OMat picked and first relaxed these sites, and r²SCAN in the DFT code relaxed them further wherever its forces asked for that. A site's number names a place in that clean boundary, and is the same for every solute in this metal. Its count can take in other sites that are nearly alike.\n  Σ5(210) tilt, clean 0.95 J/m² at 0 K:\n    -0.05 eV, counted as 5.8 sites/nm² (in place of one Pt, 0.3 Å from site 4, 15 neighbours at 2.70–3.59 Å and the next at 3.94)\n    -0.01 eV, counted as 5.8 sites/nm² (in place of one Pt, 0.0 Å from site 3, 12 neighbours at 2.84–2.97 Å and the next at 3.86)\n    +0.02 eV, counted as 5.8 sites/nm² (in place of one Pt, 0.2 Å from site 5, 11 neighbours at 2.69–2.97 Å and the next at 3.53)\n  Σ9(221) tilt, clean 0.64 J/m² at 0 K:\n    -0.19 eV, counted as 4.3 sites/nm² (in place of one Pt, 0.1 Å from site 8, with like sites only 2.78 Å apart, 12 neighbours at 2.67–2.81 Å and the next at 3.85)\n    +0.00 eV, counted as 4.3 sites/nm² (in place of one Pt, 0.0 Å from site 5, with like sites only 2.76 Å apart, 12 neighbours at 2.74–2.85 Å and the next at 3.81)\n    +0.09 eV, counted as 8.6 sites/nm² (in place of one Pt, 0.3 Å from site 3, with like sites only 2.79 Å apart, 11 neighbours at 2.63–3.12 Å and the next at 3.64)\n  Σ5(100) twist, clean 0.62 J/m² at 0 K:\n    -0.05 eV, counted as 20.6 sites/nm² (in place of one Pt, 0.1 Å from site 3, with like sites only 2.73 Å apart, 12 neighbours at 2.69–2.93 Å and the next at 3.85)\n    +0.00 eV, counted as 2.6 sites/nm² (in place of one Pt, 0.0 Å from site 4, 12 neighbours at 2.74–2.75 Å and the next at 3.94)\n    +0.18 eV, counted as 5.2 sites/nm² (in place of one Pt, 0.1 Å from site 2, 12 neighbours at 2.85–2.88 Å and the next at 3.86)\nTo the three boundaries together, at 500 K and a quarter of a monolayer, the free energy of segregation is +0.02 eV. It would be -0.05 without the vibrations and thermal expansion, which are the learned potential's, on the structures that it relaxed.", "cells": [{"cell": "clean grain", "k_mesh": [6, 6, 6], "energy_eV": -1353972.806777636, "stress_GPa": [[-0.2623, 0.0, -0.0], [0.0, -0.2623, 0.0], [-0.0, 0.0, -0.2623]], "total_site_moment_bohr_magnetons": 0.0, "start_made_by": "the ideal lattice", "start_angstrom": {"symbols": ["Pt", "Pt", "Pt", "Pt", "Pt", "Pt", "Pt", "Pt", "Pt", "Pt", "Pt", "Pt", "Pt", "Pt", "Pt", "Pt", "Pt", "Pt", "Pt", "Pt", "Pt", "Pt", "Pt", "Pt", "Pt", "Pt", "Pt", "Pt", "Pt", "Pt", "Pt", "Pt", "Pt", "Pt", "Pt", "Pt", "Pt", "Pt", "Pt", "Pt", "Pt", "Pt", "Pt", "Pt", "Pt", "Pt", "Pt", "Pt", "Pt", "Pt", "Pt", "Pt", "Pt", "Pt", "Pt", "Pt", "Pt", "Pt", "Pt", "Pt", "Pt", "Pt", "Pt", "Pt", "Pt", "Pt", "Pt", "Pt", "Pt", "Pt", "Pt", "Pt", "Pt", "Pt", "Pt", "Pt", "Pt", "Pt", "Pt", "Pt", "Pt", "Pt", "Pt", "Pt", "Pt", "Pt", "Pt", "Pt", "Pt", "Pt", "Pt", "Pt", "Pt", "Pt", "Pt", "Pt", "Pt", "Pt", "Pt", "Pt", "Pt", "Pt", "Pt", "Pt", "Pt", "Pt", "Pt", "Pt"], "cell": [[11.8194, 0.0, 0.0], [0.0, 11.8194, 0.0], [0.0, 0.0, 11.8194]], "positions": [[0.0, 0.0, 0.0], [0.0, 1.9699, 1.9699], [1.9699, 0.0, 1.9699], [1.9699, 1.9699, 0.0], [0.0, 0.0, 3.9398], [0.0, 1.9699, 5.9097], [1.9699, 0.0, 5.9097], [1.9699, 1.9699, 3.9398], [0.0, 0.0, 7.8796], [0.0, 1.9699, 9.8495], [1.9699, 0.0, 9.8495], [1.9699, 1.9699, 7.8796], [0.0, 3.9398, 0.0], [0.0, 5.9097, 1.9699], [1.9699, 3.9398, 1.9699], [1.9699, 5.9097, 0.0], [0.0, 3.9398, 3.9398], [0.0, 5.9097, 5.9097], [1.9699, 3.9398, 5.9097], [1.9699, 5.9097, 3.9398], [0.0, 3.9398, 7.8796], [0.0, 5.9097, 9.8495], [1.9699, 3.9398, 9.8495], [1.9699, 5.9097, 7.8796], [0.0, 7.8796, 0.0], [0.0, 9.8495, 1.9699], [1.9699, 7.8796, 1.9699], [1.9699, 9.8495, 0.0], [0.0, 7.8796, 3.9398], [0.0, 9.8495, 5.9097], [1.9699, 7.8796, 5.9097], [1.9699, 9.8495, 3.9398], [0.0, 7.8796, 7.8796], [0.0, 9.8495, 9.8495], [1.9699, 7.8796, 9.8495], [1.9699, 9.8495, 7.8796], [3.9398, 0.0, 0.0], [3.9398, 1.9699, 1.9699], [5.9097, 0.0, 1.9699], [5.9097, 1.9699, 0.0], [3.9398, 0.0, 3.9398], [3.9398, 1.9699, 5.9097], [5.9097, 0.0, 5.9097], [5.9097, 1.9699, 3.9398], [3.9398, 0.0, 7.8796], [3.9398, 1.9699, 9.8495], [5.9097, 0.0, 9.8495], [5.9097, 1.9699, 7.8796], [3.9398, 3.9398, 0.0], [3.9398, 5.9097, 1.9699], [5.9097, 3.9398, 1.9699], [5.9097, 5.9097, 0.0], [3.9398, 3.9398, 3.9398], [3.9398, 5.9097, 5.9097], [5.9097, 3.9398, 5.9097], [5.9097, 5.9097, 3.9398], [3.9398, 3.9398, 7.8796], [3.9398, 5.9097, 9.8495], [5.9097, 3.9398, 9.8495], [5.9097, 5.9097, 7.8796], [3.9398, 7.8796, 0.0], [3.9398, 9.8495, 1.9699], [5.9097, 7.8796, 1.9699], [5.9097, 9.8495, 0.0], [3.9398, 7.8796, 3.9398], [3.9398, 9.8495, 5.9097], [5.9097, 7.8796, 5.9097], [5.9097, 9.8495, 3.9398], [3.9398, 7.8796, 7.8796], [3.9398, 9.8495, 9.8495], [5.9097, 7.8796, 9.8495], [5.9097, 9.8495, 7.8796], [7.8796, 0.0, 0.0], [7.8796, 1.9699, 1.9699], [9.8495, 0.0, 1.9699], [9.8495, 1.9699, 0.0], [7.8796, 0.0, 3.9398], [7.8796, 1.9699, 5.9097], [9.8495, 0.0, 5.9097], [9.8495, 1.9699, 3.9398], [7.8796, 0.0, 7.8796], [7.8796, 1.9699, 9.8495], [9.8495, 0.0, 9.8495], [9.8495, 1.9699, 7.8796], [7.8796, 3.9398, 0.0], [7.8796, 5.9097, 1.9699], [9.8495, 3.9398, 1.9699], [9.8495, 5.9097, 0.0], [7.8796, 3.9398, 3.9398], [7.8796, 5.9097, 5.9097], [9.8495, 3.9398, 5.9097], [9.8495, 5.9097, 3.9398], [7.8796, 3.9398, 7.8796], [7.8796, 5.9097, 9.8495], [9.8495, 3.9398, 9.8495], [9.8495, 5.9097, 7.8796], [7.8796, 7.8796, 0.0], [7.8796, 9.8495, 1.9699], [9.8495, 7.8796, 1.9699], [9.8495, 9.8495, 0.0], [7.8796, 7.8796, 3.9398], [7.8796, 9.8495, 5.9097], [9.8495, 7.8796, 5.9097], [9.8495, 9.8495, 3.9398], [7.8796, 7.8796, 7.8796], [7.8796, 9.8495, 9.8495], [9.8495, 7.8796, 9.8495], [9.8495, 9.8495, 7.8796]]}, "relaxed_by_dft_angstrom": {"symbols": ["Pt", "Pt", "Pt", "Pt", "Pt", "Pt", "Pt", "Pt", "Pt", "Pt", "Pt", "Pt", "Pt", "Pt", "Pt", "Pt", "Pt", "Pt", "Pt", "Pt", "Pt", "Pt", "Pt", "Pt", "Pt", "Pt", "Pt", "Pt", "Pt", "Pt", "Pt", "Pt", "Pt", "Pt", "Pt", "Pt", "Pt", "Pt", "Pt", "Pt", "Pt", "Pt", "Pt", "Pt", "Pt", "Pt", "Pt", "Pt", "Pt", "Pt", "Pt", "Pt", "Pt", "Pt", "Pt", "Pt", "Pt", "Pt", "Pt", "Pt", "Pt", "Pt", "Pt", "Pt", "Pt", "Pt", "Pt", "Pt", "Pt", "Pt", "Pt", "Pt", "Pt", "Pt", "Pt", "Pt", "Pt", "Pt", "Pt", "Pt", "Pt", "Pt", "Pt", "Pt", "Pt", "Pt", "Pt", "Pt", "Pt", "Pt", "Pt", "Pt", "Pt", "Pt", "Pt", "Pt", "Pt", "Pt", "Pt", "Pt", "Pt", "Pt", "Pt", "Pt", "Pt", "Pt", "Pt", "Pt"], "cell": [[11.8194, 0.0, 0.0], [0.0, 11.8194, 0.0], [0.0, 0.0, 11.8194]], "positions": [[-0.0, -0.0, -0.0], [-0.0, 1.9699, 1.9699], [1.9699, -0.0, 1.9699], [1.9699, 1.9699, -0.0], [-0.0, -0.0, 3.9398], [-0.0, 1.9699, 5.9097], [1.9699, -0.0, 5.9097], [1.9699, 1.9699, 3.9398], [-0.0, -0.0, 7.8796], [-0.0, 1.9699, 9.8495], [1.9699, -0.0, 9.8495], [1.9699, 1.9699, 7.8796], [-0.0, 3.9398, -0.0], [-0.0, 5.9097, 1.9699], [1.9699, 3.9398, 1.9699], [1.9699, 5.9097, -0.0], [-0.0, 3.9398, 3.9398], [-0.0, 5.9097, 5.9097], [1.9699, 3.9398, 5.9097], [1.9699, 5.9097, 3.9398], [-0.0, 3.9398, 7.8796], [-0.0, 5.9097, 9.8495], [1.9699, 3.9398, 9.8495], [1.9699, 5.9097, 7.8796], [-0.0, 7.8796, -0.0], [-0.0, 9.8495, 1.9699], [1.9699, 7.8796, 1.9699], [1.9699, 9.8495, -0.0], [-0.0, 7.8796, 3.9398], [-0.0, 9.8495, 5.9097], [1.9699, 7.8796, 5.9097], [1.9699, 9.8495, 3.9398], [-0.0, 7.8796, 7.8796], [-0.0, 9.8495, 9.8495], [1.9699, 7.8796, 9.8495], [1.9699, 9.8495, 7.8796], [3.9398, -0.0, -0.0], [3.9398, 1.9699, 1.9699], [5.9097, -0.0, 1.9699], [5.9097, 1.9699, -0.0], [3.9398, -0.0, 3.9398], [3.9398, 1.9699, 5.9097], [5.9097, -0.0, 5.9097], [5.9097, 1.9699, 3.9398], [3.9398, -0.0, 7.8796], [3.9398, 1.9699, 9.8495], [5.9097, -0.0, 9.8495], [5.9097, 1.9699, 7.8796], [3.9398, 3.9398, -0.0], [3.9398, 5.9097, 1.9699], [5.9097, 3.9398, 1.9699], [5.9097, 5.9097, -0.0], [3.9398, 3.9398, 3.9398], [3.9398, 5.9097, 5.9097], [5.9097, 3.9398, 5.9097], [5.9097, 5.9097, 3.9398], [3.9398, 3.9398, 7.8796], [3.9398, 5.9097, 9.8495], [5.9097, 3.9398, 9.8495], [5.9097, 5.9097, 7.8796], [3.9398, 7.8796, -0.0], [3.9398, 9.8495, 1.9699], [5.9097, 7.8796, 1.9699], [5.9097, 9.8495, -0.0], [3.9398, 7.8796, 3.9398], [3.9398, 9.8495, 5.9097], [5.9097, 7.8796, 5.9097], [5.9097, 9.8495, 3.9398], [3.9398, 7.8796, 7.8796], [3.9398, 9.8495, 9.8495], [5.9097, 7.8796, 9.8495], [5.9097, 9.8495, 7.8796], [7.8796, -0.0, -0.0], [7.8796, 1.9699, 1.9699], [9.8495, -0.0, 1.9699], [9.8495, 1.9699, -0.0], [7.8796, -0.0, 3.9398], [7.8796, 1.9699, 5.9097], [9.8495, -0.0, 5.9097], [9.8495, 1.9699, 3.9398], [7.8796, -0.0, 7.8796], [7.8796, 1.9699, 9.8495], [9.8495, -0.0, 9.8495], [9.8495, 1.9699, 7.8796], [7.8796, 3.9398, -0.0], [7.8796, 5.9097, 1.9699], [9.8495, 3.9398, 1.9699], [9.8495, 5.9097, -0.0], [7.8796, 3.9398, 3.9398], [7.8796, 5.9097, 5.9097], [9.8495, 3.9398, 5.9097], [9.8495, 5.9097, 3.9398], [7.8796, 3.9398, 7.8796], [7.8796, 5.9097, 9.8495], [9.8495, 3.9398, 9.8495], [9.8495, 5.9097, 7.8796], [7.8796, 7.8796, -0.0], [7.8796, 9.8495, 1.9699], [9.8495, 7.8796, 1.9699], [9.8495, 9.8495, -0.0], [7.8796, 7.8796, 3.9398], [7.8796, 9.8495, 5.9097], [9.8495, 7.8796, 5.9097], [9.8495, 9.8495, 3.9398], [7.8796, 7.8796, 7.8796], [7.8796, 9.8495, 9.8495], [9.8495, 7.8796, 9.8495], [9.8495, 9.8495, 7.8796]]}}, {"cell": "grain with one Mg", "site": "in place of one Pt, 12 neighbours at 2.76 Å and the next at 3.94", "energy_from_the_grain_eV": 0.0, "k_mesh": [6, 6, 6], "energy_eV": -1343365.0177143966, "stress_GPa": [[-0.1757, 0.0, -0.0], [0.0, -0.1757, -0.0], [-0.0, -0.0, -0.1757]], "total_site_moment_bohr_magnetons": 0.0, "start_made_by": "relaxation in the learned potential PET-OMat", "start_angstrom": {"symbols": ["Mg", "Pt", "Pt", "Pt", "Pt", "Pt", "Pt", "Pt", "Pt", "Pt", "Pt", "Pt", "Pt", "Pt", "Pt", "Pt", "Pt", "Pt", "Pt", "Pt", "Pt", "Pt", "Pt", "Pt", "Pt", "Pt", "Pt", "Pt", "Pt", "Pt", "Pt", "Pt", "Pt", "Pt", "Pt", "Pt", "Pt", "Pt", "Pt", "Pt", "Pt", "Pt", "Pt", "Pt", "Pt", "Pt", "Pt", "Pt", "Pt", "Pt", "Pt", "Pt", "Pt", "Pt", "Pt", "Pt", "Pt", "Pt", "Pt", "Pt", "Pt", "Pt", "Pt", "Pt", "Pt", "Pt", "Pt", "Pt", "Pt", "Pt", "Pt", "Pt", "Pt", "Pt", "Pt", "Pt", "Pt", "Pt", "Pt", "Pt", "Pt", "Pt", "Pt", "Pt", "Pt", "Pt", "Pt", "Pt", "Pt", "Pt", "Pt", "Pt", "Pt", "Pt", "Pt", "Pt", "Pt", "Pt", "Pt", "Pt", "Pt", "Pt", "Pt", "Pt", "Pt", "Pt", "Pt", "Pt"], "cell": [[11.8194, 0.0, 0.0], [0.0, 11.8194, 0.0], [0.0, 0.0, 11.8194]], "positions": [[0.001142, 0.002503, 0.005775], [0.001142, 1.958889, 1.962161], [1.957528, 0.002503, 1.962161], [1.957528, 1.958889, 0.005775], [0.001142, 0.002503, 3.944112], [0.001142, 1.974806, 5.915475], [1.973445, 0.002503, 5.915475], [1.963807, 1.965168, 3.935333], [0.001142, 0.002503, 7.886838], [0.001142, 1.958889, 9.868789], [1.957528, 0.002503, 9.868789], [1.963807, 1.965168, 7.895617], [0.001142, 3.94084, 0.005775], [0.001142, 5.912203, 1.978078], [1.963807, 3.932061, 1.96844], [1.973445, 5.912203, 0.005775], [0.001142, 3.957252, 3.960524], [0.001142, 5.912203, 5.915475], [1.975566, 3.938388, 5.915475], [1.975566, 5.912203, 3.94166], [0.001142, 3.957252, 7.870427], [0.001142, 5.912203, 9.852872], [1.963807, 3.932061, 9.86251], [1.975566, 5.912203, 7.88929], [0.001142, 7.883566, 0.005775], [0.001142, 9.865517, 1.962161], [1.963807, 7.892345, 1.96844], [1.957528, 9.865517, 0.005775], [0.001142, 7.867155, 3.960524], [0.001142, 9.8496, 5.915475], [1.975566, 7.886018, 5.915475], [1.963807, 9.859238, 3.935333], [0.001142, 7.867155, 7.870427], [0.001142, 9.865517, 9.868789], [1.963807, 7.892345, 9.86251], [1.963807, 9.859238, 7.895617], [3.939479, 0.002503, 0.005775], [3.9307, 1.965168, 1.96844], [5.910842, 0.002503, 1.978078], [5.910842, 1.974806, 0.005775], [3.95589, 0.002503, 3.960524], [3.937027, 1.976927, 5.915475], [5.910842, 0.002503, 5.915475], [5.910842, 1.976927, 3.94166], [3.95589, 0.002503, 7.870427], [3.9307, 1.965168, 9.86251], [5.910842, 0.002503, 9.852872], [5.910842, 1.976927, 7.88929], [3.95589, 3.957252, 0.005775], [3.937027, 5.912203, 1.980199], [5.910842, 3.938388, 1.980199], [5.910842, 5.912203, 0.005775], [3.936061, 3.937422, 3.940694], [3.941106, 5.912203, 5.915475], [5.910842, 3.942467, 5.915475], [5.910842, 5.912203, 3.945739], [3.936061, 3.937422, 7.890256], [3.937027, 5.912203, 9.850751], [5.910842, 3.938388, 9.850751], [5.910842, 5.912203, 7.885211], [3.95589, 7.867155, 0.005775], [3.9307, 9.859238, 1.96844], [5.910842, 7.886018, 1.980199], [5.910842, 9.8496, 0.005775], [3.936061, 7.886985, 3.940694], [3.937027, 9.847479, 5.915475], [5.910842, 7.881939, 5.915475], [5.910842, 9.847479, 3.94166], [3.936061, 7.886985, 7.890256], [3.9307, 9.859238, 9.86251], [5.910842, 7.886018, 9.850751], [5.910842, 9.847479, 7.88929], [7.882205, 0.002503, 0.005775], [7.890984, 1.965168, 1.96844], [9.864156, 0.002503, 1.962161], [9.864156, 1.958889, 0.005775], [7.865793, 0.002503, 3.960524], [7.884657, 1.976927, 5.915475], [9.848239, 0.002503, 5.915475], [9.857877, 1.965168, 3.935333], [7.865793, 0.002503, 7.870427], [7.890984, 1.965168, 9.86251], [9.864156, 0.002503, 9.868789], [9.857877, 1.965168, 7.895617], [7.865793, 3.957252, 0.005775], [7.884657, 5.912203, 1.980199], [9.857877, 3.932061, 1.96844], [9.848239, 5.912203, 0.005775], [7.885623, 3.937422, 3.940694], [7.880578, 5.912203, 5.915475], [9.846118, 3.938388, 5.915475], [9.846118, 5.912203, 3.94166], [7.885623, 3.937422, 7.890256], [7.884657, 5.912203, 9.850751], [9.857877, 3.932061, 9.86251], [9.846118, 5.912203, 7.88929], [7.865793, 7.867155, 0.005775], [7.890984, 9.859238, 1.96844], [9.857877, 7.892345, 1.96844], [9.864156, 9.865517, 0.005775], [7.885623, 7.886985, 3.940694], [7.884657, 9.847479, 5.915475], [9.846118, 7.886018, 5.915475], [9.857877, 9.859238, 3.935333], [7.885623, 7.886985, 7.890256], [7.890984, 9.859238, 9.86251], [9.857877, 7.892345, 9.86251], [9.857877, 9.859238, 7.895617]]}, "relaxed_by_dft_angstrom": {"symbols": ["Mg", "Pt", "Pt", "Pt", "Pt", "Pt", "Pt", "Pt", "Pt", "Pt", "Pt", "Pt", "Pt", "Pt", "Pt", "Pt", "Pt", "Pt", "Pt", "Pt", "Pt", "Pt", "Pt", "Pt", "Pt", "Pt", "Pt", "Pt", "Pt", "Pt", "Pt", "Pt", "Pt", "Pt", "Pt", "Pt", "Pt", "Pt", "Pt", "Pt", "Pt", "Pt", "Pt", "Pt", "Pt", "Pt", "Pt", "Pt", "Pt", "Pt", "Pt", "Pt", "Pt", "Pt", "Pt", "Pt", "Pt", "Pt", "Pt", "Pt", "Pt", "Pt", "Pt", "Pt", "Pt", "Pt", "Pt", "Pt", "Pt", "Pt", "Pt", "Pt", "Pt", "Pt", "Pt", "Pt", "Pt", "Pt", "Pt", "Pt", "Pt", "Pt", "Pt", "Pt", "Pt", "Pt", "Pt", "Pt", "Pt", "Pt", "Pt", "Pt", "Pt", "Pt", "Pt", "Pt", "Pt", "Pt", "Pt", "Pt", "Pt", "Pt", "Pt", "Pt", "Pt", "Pt", "Pt", "Pt"], "cell": [[11.8194, 0.0, 0.0], [0.0, 11.8194, 0.0], [0.0, 0.0, 11.8194]], "positions": [[0.001142, 0.002503, 0.005775], [0.001142, 1.955417, 1.958689], [1.954056, 0.002503, 1.958689], [1.954056, 1.955417, 0.005775], [0.001142, 0.002503, 3.947682], [0.001142, 1.976327, 5.915475], [1.974966, 0.002503, 5.915475], [1.962891, 1.964253, 3.935226], [0.001142, 0.002503, 7.883269], [0.001142, 1.955417, 9.872261], [1.954056, 0.002503, 9.872261], [1.962891, 1.964253, 7.895724], [0.001142, 3.94441, 0.005775], [0.001142, 5.912203, 1.979599], [1.962891, 3.931954, 1.967525], [1.974966, 5.912203, 0.005775], [0.001142, 3.956509, 3.959781], [0.001142, 5.912203, 5.915475], [1.976214, 3.938831, 5.915475], [1.976214, 5.912203, 3.942103], [0.001142, 3.956509, 7.871169], [0.001142, 5.912203, 9.851351], [1.962891, 3.931954, 9.863426], [1.976214, 5.912203, 7.888847], [0.001142, 7.879997, 0.005775], [0.001142, 9.868989, 1.958689], [1.962891, 7.892452, 1.967525], [1.954056, 9.868989, 0.005775], [0.001142, 7.867897, 3.959781], [0.001142, 9.848079, 5.915475], [1.976214, 7.885575, 5.915475], [1.962891, 9.860154, 3.935226], [0.001142, 7.867897, 7.871169], [0.001142, 9.868989, 9.872261], [1.962891, 7.892452, 9.863426], [1.962891, 9.860154, 7.895724], [3.943048, 0.002503, 0.005775], [3.930593, 1.964253, 1.967525], [5.910842, 0.002503, 1.979599], [5.910842, 1.976327, 0.005775], [3.955148, 0.002503, 3.959781], [3.93747, 1.977575, 5.915475], [5.910842, 0.002503, 5.915475], [5.910842, 1.977575, 3.942103], [3.955148, 0.002503, 7.871169], [3.930593, 1.964253, 9.863426], [5.910842, 0.002503, 9.851351], [5.910842, 1.977575, 7.888847], [3.955148, 3.956509, 0.005775], [3.93747, 5.912203, 1.980847], [5.910842, 3.938831, 1.980847], [5.910842, 5.912203, 0.005775], [3.934535, 3.935896, 3.939168], [3.941388, 5.912203, 5.915475], [5.910842, 3.942749, 5.915475], [5.910842, 5.912203, 3.946021], [3.934535, 3.935896, 7.891782], [3.93747, 5.912203, 9.850103], [5.910842, 3.938831, 9.850103], [5.910842, 5.912203, 7.884929], [3.955148, 7.867897, 0.005775], [3.930593, 9.860154, 1.967525], [5.910842, 7.885575, 1.980847], [5.910842, 9.848079, 0.005775], [3.934535, 7.88851, 3.939168], [3.93747, 9.846831, 5.915475], [5.910842, 7.881657, 5.915475], [5.910842, 9.846831, 3.942103], [3.934535, 7.88851, 7.891782], [3.930593, 9.860154, 9.863426], [5.910842, 7.885575, 9.850103], [5.910842, 9.846831, 7.888847], [7.878635, 0.002503, 0.005775], [7.891091, 1.964253, 1.967525], [9.867628, 0.002503, 1.958689], [9.867628, 1.955417, 0.005775], [7.866536, 0.002503, 3.959781], [7.884214, 1.977575, 5.915475], [9.846718, 0.002503, 5.915475], [9.858792, 1.964253, 3.935226], [7.866536, 0.002503, 7.871169], [7.891091, 1.964253, 9.863426], [9.867628, 0.002503, 9.872261], [9.858792, 1.964253, 7.895724], [7.866536, 3.956509, 0.005775], [7.884214, 5.912203, 1.980847], [9.858792, 3.931954, 1.967525], [9.846718, 5.912203, 0.005775], [7.887149, 3.935896, 3.939168], [7.880296, 5.912203, 5.915475], [9.84547, 3.938831, 5.915475], [9.84547, 5.912203, 3.942103], [7.887149, 3.935896, 7.891782], [7.884214, 5.912203, 9.850103], [9.858792, 3.931954, 9.863426], [9.84547, 5.912203, 7.888847], [7.866536, 7.867897, 0.005775], [7.891091, 9.860154, 1.967525], [9.858792, 7.892452, 1.967525], [9.867628, 9.868989, 0.005775], [7.887149, 7.88851, 3.939168], [7.884214, 9.846831, 5.915475], [9.84547, 7.885575, 5.915475], [9.858792, 9.860154, 3.935226], [7.887149, 7.88851, 7.891782], [7.891091, 9.860154, 9.863426], [9.858792, 7.892452, 9.863426], [9.858792, 9.860154, 7.895724]]}}, {"cell": "clean Σ5(210) tilt boundary", "k_mesh": [4, 4, 2], "energy_eV": -1103228.8338448205, "stress_GPa": [[5.284, 0.005, -0.0001], [0.005, 3.7323, -0.0756], [-0.0001, -0.0756, -1.5503]], "total_site_moment_bohr_magnetons": 0.0, "start_made_by": "relaxation in the learned potential PET-OMat", "start_angstrom": {"symbols": ["Pt", "Pt", "Pt", "Pt", "Pt", "Pt", "Pt", "Pt", "Pt", "Pt", "Pt", "Pt", "Pt", "Pt", "Pt", "Pt", "Pt", "Pt", "Pt", "Pt", "Pt", "Pt", "Pt", "Pt", "Pt", "Pt", "Pt", "Pt", "Pt", "Pt", "Pt", "Pt", "Pt", "Pt", "Pt", "Pt", "Pt", "Pt", "Pt", "Pt", "Pt", "Pt", "Pt", "Pt", "Pt", "Pt", "Pt", "Pt", "Pt", "Pt", "Pt", "Pt", "Pt", "Pt", "Pt", "Pt", "Pt", "Pt", "Pt", "Pt", "Pt", "Pt", "Pt", "Pt", "Pt", "Pt", "Pt", "Pt", "Pt", "Pt", "Pt", "Pt", "Pt", "Pt", "Pt", "Pt", "Pt", "Pt", "Pt", "Pt", "Pt", "Pt", "Pt", "Pt", "Pt", "Pt", "Pt", "Pt"], "cell": [[7.8796, 0.0, 0.0], [0.0, 8.809661, 0.0], [1.9699, 1.321449, 20.163874]], "positions": [[4.420425, 8.940608, 15.567156], [6.389138, 1.971275, 16.802819], [4.419363, 3.713237, 17.410833], [4.419332, 9.838997, 18.395701], [6.389177, 2.865525, 19.31274], [0.479443, 7.724606, 0.01131], [2.449308, 0.690646, 0.873755], [4.419154, 2.526835, 1.790793], [4.419123, 8.652595, 2.775661], [2.449347, 1.584896, 3.383676], [2.44816, 7.830054, 4.619339], [2.450258, 1.742711, 14.331318], [4.420389, 3.486267, 13.748027], [2.449947, 5.22453, 12.743186], [2.449637, 2.652631, 11.829232], [4.419395, 4.417099, 10.988842], [8.359043, 1.778086, 10.093247], [2.449191, 3.543902, 9.197652], [4.418948, 5.308371, 8.357262], [4.418639, 2.736472, 7.443308], [2.448196, 4.474734, 6.438467], [2.448428, 1.81346, 5.855177], [6.390325, 4.535777, 15.567156], [8.359038, 6.376106, 16.802819], [6.389263, 8.118067, 17.410833], [6.389232, 5.434167, 18.395701], [8.359077, 7.270356, 19.31274], [2.449343, 3.319776, 0.01131], [4.419208, 5.095476, 0.873755], [6.389054, 6.931665, 1.790793], [6.389023, 4.247765, 2.775661], [4.419247, 5.989726, 3.383676], [4.41806, 3.425224, 4.619339], [4.420158, 6.147541, 14.331318], [6.390289, 7.891098, 13.748027], [4.419847, 9.62936, 12.743186], [4.419537, 7.057461, 11.829232], [6.389295, 8.82193, 10.988842], [2.449343, 6.182916, 10.093247], [4.419091, 7.948732, 9.197652], [6.388848, 0.90354, 8.357262], [6.388539, 7.141302, 7.443308], [4.418096, 8.879565, 6.438467], [4.418328, 6.21829, 5.855177], [8.360225, 8.940608, 15.567156], [2.449338, 1.971275, 16.802819], [8.359163, 3.713237, 17.410833], [8.359132, 9.838997, 18.395701], [2.449377, 2.865525, 19.31274], [4.419243, 7.724606, 0.01131], [6.389108, 0.690646, 0.873755], [0.479354, 2.526835, 1.790793], [0.479323, 8.652595, 2.775661], [6.389147, 1.584896, 3.383676], [6.38796, 7.830054, 4.619339], [6.390058, 1.742711, 14.331318], [8.360189, 3.486267, 13.748027], [6.389747, 5.22453, 12.743186], [6.389437, 2.652631, 11.829232], [8.359195, 4.417099, 10.988842], [4.419243, 1.778086, 10.093247], [6.388991, 3.543902, 9.197652], [8.358748, 5.308371, 8.357262], [8.358439, 2.736472, 7.443308], [6.387996, 4.474734, 6.438467], [6.388228, 1.81346, 5.855177], [2.450525, 4.535777, 15.567156], [4.419238, 6.376106, 16.802819], [2.449463, 8.118067, 17.410833], [2.449432, 5.434167, 18.395701], [4.419277, 7.270356, 19.31274], [6.389143, 3.319776, 0.01131], [0.479408, 5.095476, 0.873755], [2.449254, 6.931665, 1.790793], [2.449223, 4.247765, 2.775661], [0.479447, 5.989726, 3.383676], [0.47826, 3.425224, 4.619339], [8.359958, 6.147541, 14.331318], [2.450489, 7.891098, 13.748027], [8.359647, 9.62936, 12.743186], [8.359337, 7.057461, 11.829232], [2.449495, 8.82193, 10.988842], [6.389143, 6.182916, 10.093247], [8.358891, 7.948732, 9.197652], [2.449048, 0.90354, 8.357262], [2.448739, 7.141302, 7.443308], [8.357896, 8.879565, 6.438467], [8.358128, 6.21829, 5.855177]]}, "relaxed_by_dft_angstrom": {"symbols": ["Pt", "Pt", "Pt", "Pt", "Pt", "Pt", "Pt", "Pt", "Pt", "Pt", "Pt", "Pt", "Pt", "Pt", "Pt", "Pt", "Pt", "Pt", "Pt", "Pt", "Pt", "Pt", "Pt", "Pt", "Pt", "Pt", "Pt", "Pt", "Pt", "Pt", "Pt", "Pt", "Pt", "Pt", "Pt", "Pt", "Pt", "Pt", "Pt", "Pt", "Pt", "Pt", "Pt", "Pt", "Pt", "Pt", "Pt", "Pt", "Pt", "Pt", "Pt", "Pt", "Pt", "Pt", "Pt", "Pt", "Pt", "Pt", "Pt", "Pt", "Pt", "Pt", "Pt", "Pt", "Pt", "Pt", "Pt", "Pt", "Pt", "Pt", "Pt", "Pt", "Pt", "Pt", "Pt", "Pt", "Pt", "Pt", "Pt", "Pt", "Pt", "Pt", "Pt", "Pt", "Pt", "Pt", "Pt", "Pt"], "cell": [[7.8796, 0.0, 0.0], [0.0, 8.809661, 0.0], [1.9699, 1.321449, 20.163874]], "positions": [[4.418885, 8.900562, 15.565268], [6.38922, 1.964491, 16.80086], [4.419169, 3.714616, 17.413106], [4.419176, 9.846449, 18.402788], [6.389084, 2.867283, 19.309547], [0.479443, 7.724607, 0.01131], [2.449401, 0.688888, 0.876948], [4.41931, 2.519383, 1.783707], [4.419316, 8.651215, 2.773388], [2.449265, 1.59168, 3.385634], [2.449701, 7.8701, 4.621226], [2.449333, 1.714236, 14.336395], [4.419274, 3.464528, 13.737968], [2.449259, 5.21137, 12.732208], [2.449268, 2.638514, 11.83629], [4.41917, 4.408812, 10.97956], [8.359043, 1.778085, 10.093247], [2.449416, 3.552189, 9.206934], [4.419317, 5.322488, 8.350204], [4.419327, 2.749631, 7.454286], [2.449311, 4.496473, 6.448527], [2.449353, 1.841935, 5.8501], [6.388785, 4.495732, 15.565268], [8.35912, 6.369321, 16.80086], [6.389069, 8.119447, 17.413106], [6.389076, 5.441619, 18.402788], [8.358984, 7.272113, 19.309547], [2.449343, 3.319776, 0.01131], [4.419301, 5.093718, 0.876948], [6.38921, 6.924213, 1.783707], [6.389216, 4.246385, 2.773388], [4.419165, 5.99651, 3.385634], [4.419601, 3.465269, 4.621226], [4.419233, 6.119067, 14.336395], [6.389174, 7.869359, 13.737968], [4.419159, 9.616201, 12.732208], [4.419168, 7.043344, 11.83629], [6.38907, 8.813643, 10.97956], [2.449343, 6.182916, 10.093247], [4.419316, 7.95702, 9.206934], [6.389217, 0.917657, 8.350204], [6.389227, 7.154462, 7.454286], [4.419211, 8.901304, 6.448527], [4.419253, 6.246765, 5.8501], [8.358685, 8.900562, 15.565268], [2.44942, 1.964491, 16.80086], [8.358969, 3.714616, 17.413106], [8.358976, 9.846449, 18.402788], [2.449284, 2.867283, 19.309547], [4.419243, 7.724607, 0.01131], [6.389201, 0.688888, 0.876948], [0.47951, 2.519383, 1.783707], [0.479516, 8.651215, 2.773388], [6.389065, 1.59168, 3.385634], [6.389501, 7.8701, 4.621226], [6.389133, 1.714236, 14.336395], [8.359074, 3.464528, 13.737968], [6.389059, 5.21137, 12.732208], [6.389068, 2.638514, 11.83629], [8.35897, 4.408812, 10.97956], [4.419243, 1.778085, 10.093247], [6.389216, 3.552189, 9.206934], [8.359117, 5.322488, 8.350204], [8.359127, 2.749631, 7.454286], [6.389111, 4.496473, 6.448527], [6.389153, 1.841935, 5.8501], [2.448985, 4.495732, 15.565268], [4.41932, 6.369321, 16.80086], [2.449269, 8.119447, 17.413106], [2.449276, 5.441619, 18.402788], [4.419184, 7.272113, 19.309547], [6.389143, 3.319776, 0.01131], [0.479501, 5.093718, 0.876948], [2.44941, 6.924213, 1.783707], [2.449416, 4.246385, 2.773388], [0.479365, 5.99651, 3.385634], [0.479801, 3.465269, 4.621226], [8.359033, 6.119067, 14.336395], [2.449374, 7.869359, 13.737968], [8.358959, 9.616201, 12.732208], [8.358968, 7.043344, 11.83629], [2.44927, 8.813643, 10.97956], [6.389143, 6.182916, 10.093247], [8.359116, 7.95702, 9.206934], [2.449417, 0.917657, 8.350204], [2.449427, 7.154462, 7.454286], [8.359011, 8.901304, 6.448527], [8.359053, 6.246765, 5.8501]]}}, {"cell": "Σ5(210) tilt boundary with one Mg", "site": "in place of one Pt, 0.3 Å from site 4, 15 neighbours at 2.70–3.59 Å and the next at 3.94", "energy_from_the_grain_eV": -0.047, "k_mesh": [4, 4, 2], "energy_eV": -1092621.090309192, "stress_GPa": [[4.6875, 0.0105, -0.0115], [0.0105, 3.3661, -0.1376], [-0.0115, -0.1376, -1.2781]], "total_site_moment_bohr_magnetons": 0.0, "start_made_by": "relaxation in the learned potential PET-OMat", "start_angstrom": {"symbols": ["Pt", "Pt", "Pt", "Pt", "Pt", "Pt", "Pt", "Pt", "Pt", "Pt", "Pt", "Pt", "Pt", "Pt", "Pt", "Pt", "Pt", "Pt", "Pt", "Pt", "Pt", "Pt", "Pt", "Pt", "Pt", "Pt", "Pt", "Pt", "Pt", "Pt", "Pt", "Pt", "Pt", "Pt", "Pt", "Pt", "Pt", "Pt", "Pt", "Pt", "Pt", "Pt", "Pt", "Pt", "Pt", "Pt", "Pt", "Pt", "Pt", "Pt", "Pt", "Pt", "Pt", "Pt", "Pt", "Pt", "Pt", "Pt", "Pt", "Pt", "Pt", "Pt", "Pt", "Pt", "Pt", "Pt", "Pt", "Pt", "Pt", "Pt", "Pt", "Pt", "Pt", "Pt", "Pt", "Pt", "Pt", "Pt", "Pt", "Pt", "Pt", "Pt", "Pt", "Pt", "Pt", "Pt", "Mg", "Pt"], "cell": [[7.8796, 0.0, 0.0], [0.0, 8.809661, 0.0], [1.9699, 1.321449, 20.163874]], "positions": [[4.419217, 8.899869, 15.574764], [6.394743, 1.886117, 16.827273], [4.422557, 3.631282, 17.424648], [4.423518, 9.769886, 18.423078], [6.393019, 2.791642, 19.3378], [0.483538, 7.645911, 0.023084], [2.446713, 0.606697, 0.903244], [4.421549, 2.427225, 1.826699], [4.422062, 8.574171, 2.76296], [2.429333, 1.476694, 3.435525], [2.501225, 7.770096, 4.594598], [2.444372, 1.792522, 14.353798], [4.415794, 3.549328, 13.746148], [2.446455, 5.295975, 12.737505], [2.435818, 2.71373, 11.860862], [4.415617, 4.489548, 10.995764], [8.35596, 1.856145, 10.092916], [2.428671, 3.620769, 9.236429], [4.417205, 5.384489, 8.382135], [4.419293, 2.811983, 7.54773], [2.421145, 4.5894, 6.507496], [2.537929, 1.992137, 5.870823], [6.388276, 4.495071, 15.571687], [8.362407, 6.28034, 16.808673], [6.391845, 8.035879, 17.419282], [6.391808, 5.361308, 18.41528], [8.369261, 7.191006, 19.315611], [2.452778, 3.235703, 0.025588], [4.423933, 5.001208, 0.874371], [6.403315, 6.832454, 1.789515], [6.406356, 4.143292, 2.773133], [4.423462, 5.914479, 3.36613], [4.423404, 3.557816, 4.613373], [4.414821, 6.217899, 14.330775], [6.38699, 7.955241, 13.721532], [4.415528, 9.686631, 12.745206], [4.415366, 7.124169, 11.814104], [6.395993, 8.897224, 10.960075], [2.437121, 6.280038, 10.079002], [4.415476, 8.047195, 9.177872], [6.397639, 0.980692, 8.328214], [6.386899, 7.241735, 7.431267], [4.4113, 8.956627, 6.405048], [4.417593, 6.262828, 5.853999], [8.357533, 8.901511, 15.581438], [2.453753, 1.881946, 16.823857], [8.363335, 3.632044, 17.425931], [8.362469, 9.769077, 18.424282], [2.453859, 2.790549, 19.327742], [4.423143, 7.642957, 0.022866], [6.399305, 0.606708, 0.901661], [0.483475, 2.417651, 1.802114], [0.480092, 8.529974, 2.82171], [6.413232, 1.482032, 3.431486], [6.334278, 7.782612, 4.601186], [6.384497, 1.792228, 14.356554], [8.354923, 3.548537, 13.746354], [6.384785, 5.295984, 12.737855], [6.395748, 2.713062, 11.862546], [8.355587, 4.495823, 10.994709], [4.416392, 1.857903, 10.142239], [6.404401, 3.620665, 9.237444], [8.355029, 5.415099, 8.361133], [8.356025, 2.784644, 7.449438], [6.411672, 4.582593, 6.502424], [6.298181, 1.976979, 5.870513], [2.448564, 4.494073, 15.570016], [4.424864, 6.28021, 16.804829], [2.453589, 8.034092, 17.413842], [2.454337, 5.361853, 18.413344], [4.418013, 7.191928, 19.315073], [6.394164, 3.235718, 0.025309], [0.484279, 5.006583, 0.894924], [2.442586, 6.83157, 1.788109], [2.440401, 4.140049, 2.774676], [0.485062, 5.876006, 3.424214], [0.477913, 3.351972, 4.63701], [8.355285, 6.217436, 14.338369], [2.444248, 7.955394, 13.721031], [8.354968, 9.688294, 12.744417], [8.355359, 7.122424, 11.82934], [2.435044, 8.898244, 10.958933], [6.394571, 6.279628, 10.079438], [8.355689, 8.062587, 9.143587], [2.435172, 0.982134, 8.325654], [2.444607, 7.24155, 7.430209], [8.365484, 9.014101, 6.181358], [8.353461, 6.338616, 5.863002]]}, "relaxed_by_dft_angstrom": {"symbols": ["Pt", "Pt", "Pt", "Pt", "Pt", "Pt", "Pt", "Pt", "Pt", "Pt", "Pt", "Pt", "Pt", "Pt", "Pt", "Pt", "Pt", "Pt", "Pt", "Pt", "Pt", "Pt", "Pt", "Pt", "Pt", "Pt", "Pt", "Pt", "Pt", "Pt", "Pt", "Pt", "Pt", "Pt", "Pt", "Pt", "Pt", "Pt", "Pt", "Pt", "Pt", "Pt", "Pt", "Pt", "Pt", "Pt", "Pt", "Pt", "Pt", "Pt", "Pt", "Pt", "Pt", "Pt", "Pt", "Pt", "Pt", "Pt", "Pt", "Pt", "Pt", "Pt", "Pt", "Pt", "Pt", "Pt", "Pt", "Pt", "Pt", "Pt", "Pt", "Pt", "Pt", "Pt", "Pt", "Pt", "Pt", "Pt", "Pt", "Pt", "Pt", "Pt", "Pt", "Pt", "Pt", "Pt", "Mg", "Pt"], "cell": [[7.8796, 0.0, 0.0], [0.0, 8.809661, 0.0], [1.9699, 1.321449, 20.163874]], "positions": [[4.4186, 8.87522, 15.571767], [6.393438, 1.871595, 16.824574], [4.421008, 3.622384, 17.427119], [4.422599, 9.76578, 18.425391], [6.392131, 2.790433, 19.330591], [0.482997, 7.652118, 0.032673], [2.448008, 0.618413, 0.898315], [4.421765, 2.43922, 1.817264], [4.421934, 8.572859, 2.777523], [2.444189, 1.479774, 3.432437], [2.493288, 7.755157, 4.595895], [2.445122, 1.792842, 14.350461], [4.417704, 3.556613, 13.746688], [2.441697, 5.300091, 12.73786], [2.432752, 2.716267, 11.864054], [4.416233, 4.490179, 11.00269], [8.356121, 1.856696, 10.090183], [2.423343, 3.615452, 9.239746], [4.416773, 5.372883, 8.39203], [4.417454, 2.798274, 7.548658], [2.436882, 4.588315, 6.520811], [2.53101, 1.993911, 5.870417], [6.389732, 4.480336, 15.577085], [8.36209, 6.268848, 16.812443], [6.390806, 8.028436, 17.427951], [6.39061, 5.36046, 18.419666], [8.369352, 7.192454, 19.318046], [2.451168, 3.239391, 0.02758], [4.422346, 5.013489, 0.874174], [6.398988, 6.848563, 1.798123], [6.413936, 4.155445, 2.770032], [4.422661, 5.901633, 3.37647], [4.422398, 3.50344, 4.576564], [4.414838, 6.217446, 14.32638], [6.387698, 7.960729, 13.717262], [4.417111, 9.692927, 12.745825], [4.416323, 7.125293, 11.810921], [6.395686, 8.903739, 10.958387], [2.438906, 6.285004, 10.074667], [4.416169, 8.05038, 9.172245], [6.399363, 0.975757, 8.31842], [6.388701, 7.243533, 7.424771], [4.415758, 8.966918, 6.400423], [4.41715, 6.275063, 5.861323], [8.359877, 8.882704, 15.583902], [2.452933, 1.868857, 16.821009], [8.363041, 3.623075, 17.43217], [8.36279, 9.765257, 18.427368], [2.452938, 2.790053, 19.322885], [4.422464, 7.648796, 0.03132], [6.396595, 0.618112, 0.898328], [0.482705, 2.425065, 1.805557], [0.480061, 8.555964, 2.820563], [6.398727, 1.482881, 3.432038], [6.342452, 7.762961, 4.601512], [6.386846, 1.793231, 14.353726], [8.355746, 3.557552, 13.754269], [6.390833, 5.300984, 12.739021], [6.399879, 2.716731, 11.86582], [8.35585, 4.498297, 10.994781], [4.416619, 1.864002, 10.144927], [6.409747, 3.615199, 9.240356], [8.355464, 5.411936, 8.367032], [8.356981, 2.778691, 7.445969], [6.395744, 4.585702, 6.518791], [6.3054, 1.988902, 5.871768], [2.44882, 4.473111, 15.572171], [4.42408, 6.269372, 16.803826], [2.453397, 8.02578, 17.421605], [2.454893, 5.360004, 18.417829], [4.415928, 7.193065, 19.316287], [6.394283, 3.239897, 0.027461], [0.483635, 5.018042, 0.895005], [2.44586, 6.849004, 1.796984], [2.43081, 4.154001, 2.772059], [0.483459, 5.893066, 3.423666], [0.478581, 3.352025, 4.629417], [8.356669, 6.225156, 14.340084], [2.4455, 7.961121, 13.714681], [8.355364, 9.693668, 12.743692], [8.355849, 7.128691, 11.822177], [2.436722, 8.903708, 10.957764], [6.393487, 6.284822, 10.075116], [8.356213, 8.071331, 9.131039], [2.433799, 0.975916, 8.316915], [2.443994, 7.243587, 7.423673], [8.359539, 9.009869, 6.155066], [8.355263, 6.325544, 5.871648]]}}, {"cell": "Σ5(210) tilt boundary with one Mg", "site": "in place of one Pt, 0.0 Å from site 3, 12 neighbours at 2.84–2.97 Å and the next at 3.86", "energy_from_the_grain_eV": -0.007, "k_mesh": [4, 4, 2], "energy_eV": -1092621.0499089172, "stress_GPa": [[4.7903, 0.0005, -0.0011], [0.0005, 3.5622, 0.1044], [-0.0011, 0.1044, -1.8852]], "total_site_moment_bohr_magnetons": 0.0, "start_made_by": "relaxation in the learned potential PET-OMat", "start_angstrom": {"symbols": ["Pt", "Pt", "Pt", "Pt", "Pt", "Pt", "Pt", "Pt", "Pt", "Pt", "Pt", "Pt", "Pt", "Pt", "Pt", "Pt", "Pt", "Pt", "Pt", "Pt", "Pt", "Pt", "Pt", "Pt", "Pt", "Pt", "Pt", "Pt", "Pt", "Pt", "Pt", "Pt", "Pt", "Pt", "Pt", "Pt", "Pt", "Pt", "Pt", "Pt", "Pt", "Pt", "Pt", "Pt", "Pt", "Pt", "Pt", "Pt", "Pt", "Pt", "Pt", "Pt", "Pt", "Pt", "Mg", "Pt", "Pt", "Pt", "Pt", "Pt", "Pt", "Pt", "Pt", "Pt", "Pt", "Pt", "Pt", "Pt", "Pt", "Pt", "Pt", "Pt", "Pt", "Pt", "Pt", "Pt", "Pt", "Pt", "Pt", "Pt", "Pt", "Pt", "Pt", "Pt", "Pt", "Pt", "Pt", "Pt"], "cell": [[7.8796, 0.0, 0.0], [0.0, 8.809661, 0.0], [1.9699, 1.321449, 20.163874]], "positions": [[4.416865, 8.912493, 15.572011], [6.385592, 2.012209, 16.79608], [4.421026, 3.769021, 17.426213], [4.421313, 9.890965, 18.39536], [6.406775, 2.921406, 19.298922], [0.477064, 7.775306, 0.005405], [2.451121, 0.764716, 0.831538], [4.429696, 2.566994, 1.783872], [4.431089, 8.714279, 2.746179], [2.452012, 1.625615, 3.376645], [2.448206, 7.884236, 4.625209], [2.445239, 1.681863, 14.337685], [4.416325, 3.429541, 13.751114], [2.448334, 5.178237, 12.738048], [2.447746, 2.606641, 11.83909], [4.419794, 4.372684, 10.991741], [8.347666, 1.739832, 10.110764], [2.447845, 3.517135, 9.218459], [4.43119, 5.282384, 8.35823], [4.429369, 2.694157, 7.45439], [2.448133, 4.387635, 6.482125], [2.447978, 1.757509, 5.854597], [6.388943, 4.503875, 15.575163], [8.361331, 6.416902, 16.798641], [6.392619, 8.167613, 17.413879], [6.394105, 5.496304, 18.406372], [8.36147, 7.319657, 19.306016], [2.451471, 3.37847, 0.011283], [4.4319, 5.148331, 0.887417], [6.390693, 6.983814, 1.817233], [6.390444, 4.354312, 2.792219], [4.371494, 6.072307, 3.383249], [4.4378, 3.499873, 4.629215], [4.413409, 6.083246, 14.349798], [6.38635, 7.832489, 13.75902], [4.416855, 9.581531, 12.743106], [4.418332, 7.006893, 11.850492], [6.387109, 8.769606, 10.999129], [2.448275, 6.140719, 10.099628], [4.425823, 7.913872, 9.22299], [6.388236, 0.871666, 8.359766], [6.387619, 7.114423, 7.420579], [4.422463, 8.842909, 6.487077], [4.366575, 6.192628, 5.868288], [8.357664, 8.912661, 15.567479], [2.458983, 2.011056, 16.795157], [8.361253, 3.760569, 17.417352], [8.361214, 9.888029, 18.390135], [2.43663, 2.921682, 19.297991], [4.426088, 7.775245, 0.005498], [6.392098, 0.734691, 0.870596], [0.472942, 2.566748, 1.784367], [0.470933, 8.71398, 2.746851], [6.390646, 1.648071, 3.375502], [6.389729, 7.887153, 4.625487], [6.387855, 1.68182, 14.339819], [8.357489, 3.430284, 13.750229], [6.386081, 5.174349, 12.750551], [6.387278, 2.603857, 11.844531], [8.354642, 4.372864, 10.991981], [4.427968, 1.739786, 10.110841], [6.38766, 3.511229, 9.213131], [8.344231, 5.282723, 8.358732], [8.346703, 2.694076, 7.454126], [6.387825, 4.479778, 6.449669], [6.38772, 1.772115, 5.849265], [2.446534, 4.499808, 15.574356], [4.422978, 6.419865, 16.807555], [2.449672, 8.16662, 17.414045], [2.448677, 5.496965, 18.405962], [4.421586, 7.319828, 19.320124], [6.391697, 3.375482, 0.020137], [0.471106, 5.148622, 0.887735], [2.451099, 7.003199, 1.766784], [2.450286, 4.258212, 2.76125], [0.529554, 6.072749, 3.383542], [0.459722, 3.501216, 4.629339], [8.359867, 6.085037, 14.344897], [2.448097, 7.834027, 13.749235], [8.357293, 9.580711, 12.741089], [8.356926, 7.00622, 11.848903], [2.448, 8.773908, 10.996655], [6.387364, 6.138582, 10.114653], [8.34983, 7.914104, 9.222526], [2.448143, 0.900485, 8.397741], [2.448354, 7.13054, 7.481948], [8.353292, 8.842291, 6.485954], [8.409273, 6.19195, 5.869277]]}, "relaxed_by_dft_angstrom": {"symbols": ["Pt", "Pt", "Pt", "Pt", "Pt", "Pt", "Pt", "Pt", "Pt", "Pt", "Pt", "Pt", "Pt", "Pt", "Pt", "Pt", "Pt", "Pt", "Pt", "Pt", "Pt", "Pt", "Pt", "Pt", "Pt", "Pt", "Pt", "Pt", "Pt", "Pt", "Pt", "Pt", "Pt", "Pt", "Pt", "Pt", "Pt", "Pt", "Pt", "Pt", "Pt", "Pt", "Pt", "Pt", "Pt", "Pt", "Pt", "Pt", "Pt", "Pt", "Pt", "Pt", "Pt", "Pt", "Mg", "Pt", "Pt", "Pt", "Pt", "Pt", "Pt", "Pt", "Pt", "Pt", "Pt", "Pt", "Pt", "Pt", "Pt", "Pt", "Pt", "Pt", "Pt", "Pt", "Pt", "Pt", "Pt", "Pt", "Pt", "Pt", "Pt", "Pt", "Pt", "Pt", "Pt", "Pt", "Pt", "Pt"], "cell": [[7.8796, 0.0, 0.0], [0.0, 8.809661, 0.0], [1.9699, 1.321449, 20.163874]], "positions": [[4.418631, 8.909879, 15.573886], [6.388627, 2.007322, 16.80148], [4.420274, 3.766222, 17.414941], [4.420308, 9.891571, 18.395463], [6.404908, 2.924659, 19.297709], [0.475766, 7.780582, 0.009705], [2.451034, 0.770135, 0.831983], [4.429447, 2.572863, 1.777894], [4.427402, 8.727168, 2.751464], [2.450998, 1.647457, 3.379108], [2.45008, 7.903341, 4.627835], [2.445982, 1.671458, 14.340184], [4.416744, 3.421387, 13.749457], [2.448258, 5.178511, 12.737304], [2.447853, 2.605483, 11.841495], [4.42074, 4.374195, 10.991523], [8.346411, 1.742988, 10.117786], [2.447884, 3.519507, 9.220346], [4.43076, 5.283538, 8.358935], [4.426956, 2.691363, 7.458183], [2.448378, 4.384134, 6.476791], [2.447993, 1.752869, 5.862603], [6.389109, 4.491851, 15.564599], [8.360267, 6.411465, 16.803523], [6.393078, 8.165949, 17.418281], [6.390689, 5.495765, 18.40276], [8.360332, 7.321893, 19.312792], [2.450804, 3.380687, 0.003182], [4.429608, 5.154046, 0.889184], [6.390686, 6.999932, 1.824343], [6.390243, 4.354571, 2.788855], [4.379305, 6.082468, 3.386479], [4.434789, 3.482436, 4.621025], [4.414514, 6.075638, 14.349626], [6.38527, 7.825197, 13.761194], [4.418516, 9.576141, 12.746674], [4.421571, 7.006098, 11.846816], [6.387548, 8.770053, 10.999937], [2.448167, 6.14322, 10.099121], [4.427791, 7.918782, 9.219255], [6.38768, 0.877787, 8.364523], [6.388418, 7.120332, 7.409808], [4.423452, 8.838309, 6.481134], [4.367065, 6.184695, 5.871557], [8.358464, 8.898401, 15.563324], [2.453601, 2.006718, 16.798013], [8.360214, 3.762184, 17.413898], [8.361188, 9.888348, 18.393455], [2.437133, 2.924335, 19.295888], [4.426312, 7.780917, 0.00965], [6.391035, 0.747027, 0.871533], [0.472737, 2.572291, 1.776983], [0.474712, 8.726905, 2.751521], [6.391382, 1.651266, 3.380206], [6.389033, 7.872285, 4.624728], [6.389266, 1.672658, 14.345368], [8.358864, 3.423289, 13.746615], [6.387439, 5.173371, 12.749926], [6.38723, 2.604706, 11.848221], [8.354337, 4.373996, 10.991375], [4.428674, 1.743262, 10.118155], [6.387793, 3.515392, 9.211229], [8.344922, 5.283258, 8.358785], [8.348738, 2.691175, 7.458035], [6.388294, 4.466489, 6.44432], [6.387314, 1.763324, 5.853312], [2.448747, 4.492942, 15.565835], [4.421384, 6.419816, 16.808009], [2.447168, 8.165594, 17.417639], [2.450912, 5.496321, 18.402379], [4.421074, 7.322864, 19.320706], [6.391009, 3.38167, 0.013909], [0.472188, 5.153899, 0.889132], [2.450998, 7.010679, 1.76983], [2.45061, 4.277559, 2.756376], [0.522281, 6.082178, 3.386217], [0.46435, 3.481953, 4.620318], [8.361291, 6.079351, 14.3471], [2.450592, 7.826642, 13.749156], [8.356554, 9.574959, 12.745145], [8.353905, 7.004899, 11.846116], [2.447728, 8.772442, 10.999742], [6.387509, 6.141465, 10.105544], [8.347865, 7.918545, 9.21895], [2.447894, 0.899367, 8.405851], [2.447942, 7.127636, 7.483215], [8.352267, 8.838559, 6.479684], [8.40939, 6.184602, 5.871096]]}}, {"cell": "Σ5(210) tilt boundary with one Mg", "site": "in place of one Pt, 0.2 Å from site 5, 11 neighbours at 2.69–2.97 Å and the next at 3.53", "energy_from_the_grain_eV": 0.018, "k_mesh": [4, 4, 2], "energy_eV": -1092621.0264206904, "stress_GPa": [[4.8319, 0.0099, -0.0035], [0.0099, 3.5094, 0.3319], [-0.0035, 0.3319, -1.3894]], "total_site_moment_bohr_magnetons": 0.0, "start_made_by": "relaxation in the learned potential PET-OMat", "start_angstrom": {"symbols": ["Pt", "Pt", "Pt", "Pt", "Pt", "Pt", "Pt", "Pt", "Pt", "Pt", "Pt", "Pt", "Pt", "Pt", "Pt", "Pt", "Pt", "Pt", "Pt", "Pt", "Pt", "Pt", "Pt", "Pt", "Pt", "Pt", "Pt", "Pt", "Pt", "Pt", "Pt", "Pt", "Pt", "Pt", "Pt", "Pt", "Pt", "Pt", "Pt", "Pt", "Pt", "Pt", "Pt", "Pt", "Pt", "Pt", "Mg", "Pt", "Pt", "Pt", "Pt", "Pt", "Pt", "Pt", "Pt", "Pt", "Pt", "Pt", "Pt", "Pt", "Pt", "Pt", "Pt", "Pt", "Pt", "Pt", "Pt", "Pt", "Pt", "Pt", "Pt", "Pt", "Pt", "Pt", "Pt", "Pt", "Pt", "Pt", "Pt", "Pt", "Pt", "Pt", "Pt", "Pt", "Pt", "Pt", "Pt", "Pt"], "cell": [[7.8796, 0.0, 0.0], [0.0, 8.809661, 0.0], [1.9699, 1.321449, 20.163874]], "positions": [[4.418424, 8.773451, 15.551959], [6.330267, 1.823281, 16.813089], [4.422879, 3.596331, 17.436784], [4.421429, 9.743162, 18.467467], [6.396044, 2.764652, 19.30825], [0.469751, 7.626757, 0.030194], [2.453066, 0.58325, 0.926017], [4.430894, 2.414705, 1.776809], [4.425081, 8.557066, 2.792115], [2.453624, 1.512546, 3.411512], [2.449334, 7.854651, 4.626036], [2.443681, 1.854925, 14.342842], [4.416333, 3.597379, 13.725792], [2.438265, 5.317867, 12.755047], [2.443189, 2.740251, 11.837446], [4.415694, 4.50802, 10.986973], [8.356113, 1.87256, 10.091012], [2.447639, 3.638942, 9.20817], [4.417299, 5.399322, 8.354236], [4.419418, 2.823126, 7.459851], [2.447682, 4.568825, 6.443292], [2.44754, 1.915995, 5.862309], [6.333885, 4.49022, 15.59082], [8.362764, 6.200931, 16.822299], [6.416477, 7.995587, 17.425327], [6.390627, 5.331796, 18.409374], [8.362946, 7.148429, 19.314041], [2.453151, 3.215943, 0.006596], [4.434723, 4.98497, 0.877667], [6.392576, 6.823528, 1.79795], [6.392347, 4.152235, 2.779305], [4.419474, 5.900162, 3.39499], [4.416888, 3.441496, 4.617153], [4.414669, 6.274492, 14.322627], [6.416902, 8.006354, 13.726205], [4.41608, 9.717824, 12.7544], [4.415914, 7.141262, 11.82697], [6.385704, 8.912635, 10.982251], [2.440563, 6.273313, 10.098134], [4.416768, 8.040003, 9.209772], [6.385302, 0.992598, 8.354428], [6.387209, 7.223372, 7.458556], [4.41457, 8.970039, 6.448892], [4.419653, 6.31456, 5.847862], [8.357455, 9.037286, 15.600263], [2.513691, 1.826288, 16.812777], [8.360408, 3.559139, 17.311471], [8.362605, 9.757727, 18.408007], [2.449883, 2.765205, 19.308304], [4.436004, 7.626925, 0.029672], [6.392803, 0.588378, 0.884313], [0.47489, 2.414452, 1.777086], [0.479597, 8.557179, 2.791846], [6.392768, 1.510608, 3.400597], [6.389343, 7.864263, 4.628489], [6.386971, 1.85573, 14.343488], [8.355554, 3.611414, 13.78217], [6.39284, 5.318249, 12.754255], [6.388854, 2.740376, 11.837734], [8.355981, 4.503857, 10.988963], [4.416429, 1.869408, 10.099639], [6.385532, 3.639022, 9.208643], [8.356422, 5.398886, 8.35114], [8.355045, 2.82314, 7.458036], [6.386997, 4.564174, 6.43957], [6.386618, 1.906378, 5.853924], [2.503952, 4.485685, 15.591397], [4.423163, 6.252667, 16.81474], [2.42812, 7.996463, 17.424682], [2.454529, 5.331331, 18.408366], [4.422526, 7.192559, 19.33373], [6.39305, 3.189026, -0.034147], [0.47199, 4.98448, 0.877648], [2.453265, 6.820992, 1.796538], [2.452613, 4.144911, 2.749821], [0.487524, 5.900574, 3.394304], [0.481956, 3.441498, 4.616874], [8.354694, 6.266295, 14.363488], [2.414262, 8.006437, 13.727363], [8.35521, 9.741928, 12.736143], [8.355684, 7.141237, 11.844393], [2.445986, 8.9123, 10.983692], [6.392347, 6.273154, 10.098083], [8.356127, 8.043063, 9.207673], [2.448344, 0.991495, 8.357069], [2.447617, 7.222672, 7.457421], [8.359796, 8.970209, 6.447901], [8.354356, 6.31364, 5.846802]]}, "relaxed_by_dft_angstrom": {"symbols": ["Pt", "Pt", "Pt", "Pt", "Pt", "Pt", "Pt", "Pt", "Pt", "Pt", "Pt", "Pt", "Pt", "Pt", "Pt", "Pt", "Pt", "Pt", "Pt", "Pt", "Pt", "Pt", "Pt", "Pt", "Pt", "Pt", "Pt", "Pt", "Pt", "Pt", "Pt", "Pt", "Pt", "Pt", "Pt", "Pt", "Pt", "Pt", "Pt", "Pt", "Pt", "Pt", "Pt", "Pt", "Pt", "Pt", "Mg", "Pt", "Pt", "Pt", "Pt", "Pt", "Pt", "Pt", "Pt", "Pt", "Pt", "Pt", "Pt", "Pt", "Pt", "Pt", "Pt", "Pt", "Pt", "Pt", "Pt", "Pt", "Pt", "Pt", "Pt", "Pt", "Pt", "Pt", "Pt", "Pt", "Pt", "Pt", "Pt", "Pt", "Pt", "Pt", "Pt", "Pt", "Pt", "Pt", "Pt", "Pt"], "cell": [[7.8796, 0.0, 0.0], [0.0, 8.809661, 0.0], [1.9699, 1.321449, 20.163874]], "positions": [[4.419174, 8.737321, 15.551987], [6.349018, 1.830511, 16.813178], [4.421132, 3.583756, 17.4489], [4.421945, 9.753015, 18.464345], [6.391678, 2.770223, 19.308621], [0.46707, 7.634043, 0.034002], [2.451677, 0.58639, 0.929076], [4.426544, 2.420771, 1.784367], [4.426635, 8.563225, 2.797441], [2.450281, 1.511885, 3.412433], [2.451292, 7.833974, 4.621647], [2.452333, 1.846196, 14.342875], [4.417355, 3.598967, 13.731127], [2.436414, 5.313144, 12.754513], [2.443159, 2.735331, 11.838028], [4.416691, 4.502646, 10.988925], [8.356632, 1.874247, 10.090036], [2.447327, 3.640289, 9.206472], [4.416944, 5.400855, 8.358245], [4.419792, 2.8273, 7.456793], [2.445152, 4.571401, 6.441249], [2.449507, 1.916075, 5.862901], [6.338798, 4.484686, 15.592158], [8.362058, 6.206859, 16.820061], [6.405925, 7.996574, 17.433151], [6.394771, 5.327041, 18.405661], [8.361468, 7.150335, 19.306533], [2.45213, 3.222343, 0.012283], [4.430871, 4.98891, 0.869612], [6.392079, 6.835786, 1.793349], [6.390511, 4.153155, 2.773863], [4.428911, 5.905133, 3.388804], [4.415119, 3.445509, 4.620063], [4.416452, 6.26745, 14.315919], [6.416234, 8.005838, 13.72113], [4.417009, 9.718684, 12.751061], [4.416266, 7.137159, 11.822777], [6.387096, 8.911082, 10.981158], [2.440388, 6.274488, 10.097197], [4.417428, 8.042246, 9.208667], [6.386891, 0.995231, 8.355418], [6.386706, 7.22686, 7.457517], [4.41464, 8.971212, 6.446083], [4.420287, 6.309509, 5.848532], [8.359055, 9.023337, 15.605784], [2.494731, 1.829494, 16.812712], [8.361208, 3.565624, 17.313187], [8.361396, 9.766872, 18.417023], [2.451589, 2.769785, 19.307863], [4.43701, 7.634257, 0.034498], [6.391802, 0.599355, 0.882899], [0.4774, 2.421035, 1.782339], [0.476278, 8.560261, 2.798122], [6.393741, 1.511217, 3.397078], [6.387923, 7.861261, 4.637445], [6.381302, 1.845878, 14.343336], [8.357336, 3.603777, 13.788303], [6.397095, 5.313403, 12.75503], [6.390237, 2.735355, 11.838859], [8.356361, 4.500569, 10.991239], [4.416614, 1.871263, 10.095129], [6.386516, 3.640882, 9.207791], [8.356701, 5.400993, 8.353296], [8.354756, 2.825909, 7.454827], [6.389699, 4.567258, 6.439332], [6.385293, 1.909577, 5.852314], [2.500907, 4.484147, 15.59194], [4.422169, 6.226627, 16.814938], [2.437076, 7.996173, 17.432865], [2.449221, 5.327229, 18.405776], [4.422227, 7.202877, 19.329164], [6.391765, 3.188958, -0.03366], [0.473259, 4.988946, 0.868865], [2.451742, 6.824881, 1.803877], [2.452427, 4.153071, 2.756412], [0.475364, 5.901138, 3.388151], [0.484546, 3.438773, 4.617073], [8.356365, 6.266558, 14.357702], [2.417919, 8.006033, 13.721531], [8.356488, 9.73832, 12.740258], [8.356827, 7.13759, 11.842721], [2.446043, 8.910986, 10.981669], [6.392988, 6.273901, 10.098233], [8.356096, 8.04379, 9.205154], [2.446999, 0.992069, 8.356689], [2.44793, 7.225817, 7.453613], [8.360151, 8.973152, 6.442432], [8.354296, 6.313458, 5.845227]]}}, {"cell": "clean Σ9(221) tilt boundary", "k_mesh": [4, 4, 2], "energy_eV": -1203525.8249037806, "stress_GPa": [[3.3946, -0.0, -0.0], [-0.0, 2.3259, 0.1208], [-0.0, 0.1208, -1.2792]], "total_site_moment_bohr_magnetons": 0.0, "start_made_by": "relaxation in the learned potential PET-OMat", "start_angstrom": {"symbols": ["Pt", "Pt", "Pt", "Pt", "Pt", "Pt", "Pt", "Pt", "Pt", "Pt", "Pt", "Pt", "Pt", "Pt", "Pt", "Pt", "Pt", "Pt", "Pt", "Pt", "Pt", "Pt", "Pt", "Pt", "Pt", "Pt", "Pt", "Pt", "Pt", "Pt", "Pt", "Pt", "Pt", "Pt", "Pt", "Pt", "Pt", "Pt", "Pt", "Pt", "Pt", "Pt", "Pt", "Pt", "Pt", "Pt", "Pt", "Pt", "Pt", "Pt", "Pt", "Pt", "Pt", "Pt", "Pt", "Pt", "Pt", "Pt", "Pt", "Pt", "Pt", "Pt", "Pt", "Pt", "Pt", "Pt", "Pt", "Pt", "Pt", "Pt", "Pt", "Pt", "Pt", "Pt", "Pt", "Pt", "Pt", "Pt", "Pt", "Pt", "Pt", "Pt", "Pt", "Pt", "Pt", "Pt", "Pt", "Pt", "Pt", "Pt", "Pt", "Pt", "Pt", "Pt", "Pt", "Pt"], "cell": [[8.357578, -0.0, -0.0], [-0.0, 8.357578, -0.0], [0.0, -0.835758, 21.700238]], "positions": [[0.687233, 4.968288, 16.364785], [2.080163, 0.817056, 17.518938], [0.687233, 3.093377, 18.173391], [2.080163, 5.440417, 18.677649], [0.687233, -0.65236, 19.332204], [2.080163, 1.646918, 20.132494], [0.687233, 4.044079, 20.742742], [2.080163, 6.387118, 21.317211], [0.687233, 1.113119, 0.409642], [2.080163, 3.456158, 0.984111], [0.687233, 5.853319, 1.594359], [2.080163, 8.152597, 2.394649], [0.687233, 2.059821, 3.049204], [2.080163, 4.40686, 3.553462], [0.687233, 6.683182, 4.207915], [2.080163, 2.531949, 5.362068], [2.080163, 7.262632, 15.732146], [0.687233, 1.244306, 15.19602], [2.080163, 3.504013, 14.542173], [0.687233, 5.818249, 13.769785], [2.080163, -0.184557, 13.14174], [0.687233, 2.145994, 12.554243], [2.080163, 4.441418, 11.825982], [0.687233, 6.758152, 11.163267], [2.080163, 0.742085, 10.563586], [0.687233, 3.058819, 9.900871], [2.080163, 5.354244, 9.17261], [0.687233, 7.684794, 8.585113], [2.080163, 1.681988, 7.957068], [0.687233, 3.996224, 7.18468], [2.080163, 6.255931, 6.530833], [0.687233, 0.237605, 5.994707], [3.473093, 4.968288, 16.364785], [4.866022, 0.817056, 17.518938], [3.473093, 3.093377, 18.173391], [4.866022, 5.440417, 18.677649], [3.473093, -0.65236, 19.332204], [4.866022, 1.646918, 20.132494], [3.473093, 4.044079, 20.742742], [4.866022, 6.387118, 21.317211], [3.473093, 1.113119, 0.409642], [4.866022, 3.456158, 0.984111], [3.473093, 5.853319, 1.594359], [4.866022, 8.152597, 2.394649], [3.473093, 2.059821, 3.049204], [4.866022, 4.40686, 3.553462], [3.473093, 6.683182, 4.207915], [4.866022, 2.531949, 5.362068], [4.866022, 7.262632, 15.732146], [3.473093, 1.244306, 15.19602], [4.866022, 3.504013, 14.542173], [3.473093, 5.818249, 13.769785], [4.866022, -0.184557, 13.14174], [3.473093, 2.145994, 12.554243], [4.866022, 4.441418, 11.825982], [3.473093, 6.758152, 11.163267], [4.866022, 0.742085, 10.563586], [3.473093, 3.058819, 9.900871], [4.866022, 5.354244, 9.17261], [3.473093, 7.684794, 8.585113], [4.866022, 1.681988, 7.957068], [3.473093, 3.996224, 7.18468], [4.866022, 6.255931, 6.530833], [3.473093, 0.237605, 5.994707], [6.258952, 4.968288, 16.364785], [7.651882, 0.817056, 17.518938], [6.258952, 3.093377, 18.173391], [7.651882, 5.440417, 18.677649], [6.258952, -0.65236, 19.332204], [7.651882, 1.646918, 20.132494], [6.258952, 4.044079, 20.742742], [7.651882, 6.387118, 21.317211], [6.258952, 1.113119, 0.409642], [7.651882, 3.456158, 0.984111], [6.258952, 5.853319, 1.594359], [7.651882, 8.152597, 2.394649], [6.258952, 2.059821, 3.049204], [7.651882, 4.40686, 3.553462], [6.258952, 6.683182, 4.207915], [7.651882, 2.531949, 5.362068], [7.651882, 7.262632, 15.732146], [6.258952, 1.244306, 15.19602], [7.651882, 3.504013, 14.542173], [6.258952, 5.818249, 13.769785], [7.651882, -0.184557, 13.14174], [6.258952, 2.145994, 12.554243], [7.651882, 4.441418, 11.825982], [6.258952, 6.758152, 11.163267], [7.651882, 0.742085, 10.563586], [6.258952, 3.058819, 9.900871], [7.651882, 5.354244, 9.17261], [6.258952, 7.684794, 8.585113], [7.651882, 1.681988, 7.957068], [6.258952, 3.996224, 7.18468], [7.651882, 6.255931, 6.530833], [6.258952, 0.237605, 5.994707]]}, "relaxed_by_dft_angstrom": {"symbols": ["Pt", "Pt", "Pt", "Pt", "Pt", "Pt", "Pt", "Pt", "Pt", "Pt", "Pt", "Pt", "Pt", "Pt", "Pt", "Pt", "Pt", "Pt", "Pt", "Pt", "Pt", "Pt", "Pt", "Pt", "Pt", "Pt", "Pt", "Pt", "Pt", "Pt", "Pt", "Pt", "Pt", "Pt", "Pt", "Pt", "Pt", "Pt", "Pt", "Pt", "Pt", "Pt", "Pt", "Pt", "Pt", "Pt", "Pt", "Pt", "Pt", "Pt", "Pt", "Pt", "Pt", "Pt", "Pt", "Pt", "Pt", "Pt", "Pt", "Pt", "Pt", "Pt", "Pt", "Pt", "Pt", "Pt", "Pt", "Pt", "Pt", "Pt", "Pt", "Pt", "Pt", "Pt", "Pt", "Pt", "Pt", "Pt", "Pt", "Pt", "Pt", "Pt", "Pt", "Pt", "Pt", "Pt", "Pt", "Pt", "Pt", "Pt", "Pt", "Pt", "Pt", "Pt", "Pt", "Pt"], "cell": [[8.357578, 0.0, 0.0], [0.0, 8.357578, 0.0], [0.0, -0.835758, 21.700238]], "positions": [[0.687233, 4.967512, 16.358728], [2.080163, 0.787674, 17.532526], [0.687233, 3.085748, 18.166855], [2.080163, 5.41784, 18.670108], [0.687233, -0.672473, 19.336219], [2.080163, 1.645806, 20.129926], [0.687233, 4.046754, 20.746951], [2.080163, 6.384783, 21.322869], [0.687233, 1.115454, 0.403984], [2.080163, 3.453483, 0.979902], [0.687233, 5.854431, 1.596927], [2.080163, 8.172711, 2.390634], [0.687233, 2.082397, 3.056745], [2.080163, 4.414489, 3.559998], [0.687233, 6.712563, 4.194327], [2.080163, 2.532725, 5.368125], [2.080163, 7.266, 15.711458], [0.687233, 1.245569, 15.215263], [2.080163, 3.506523, 14.548405], [0.687233, 5.819234, 13.757438], [2.080163, -0.182701, 13.127717], [0.687233, 2.153963, 12.572871], [2.080163, 4.440197, 11.824924], [0.687233, 6.74884, 11.146258], [2.080163, 0.751398, 10.580595], [0.687233, 3.06004, 9.901929], [2.080163, 5.346274, 9.153982], [0.687233, 7.682938, 8.599136], [2.080163, 1.681003, 7.969415], [0.687233, 3.993714, 7.178448], [2.080163, 6.254669, 6.51159], [0.687233, 0.234237, 6.015395], [3.473093, 4.967512, 16.358728], [4.866022, 0.787674, 17.532526], [3.473093, 3.085748, 18.166855], [4.866022, 5.41784, 18.670108], [3.473093, -0.672473, 19.336219], [4.866022, 1.645806, 20.129926], [3.473093, 4.046754, 20.746951], [4.866022, 6.384783, 21.322869], [3.473093, 1.115454, 0.403984], [4.866022, 3.453483, 0.979902], [3.473093, 5.854431, 1.596927], [4.866022, 8.172711, 2.390634], [3.473093, 2.082397, 3.056745], [4.866022, 4.414489, 3.559998], [3.473093, 6.712563, 4.194327], [4.866022, 2.532725, 5.368125], [4.866022, 7.266, 15.711458], [3.473093, 1.245569, 15.215263], [4.866022, 3.506523, 14.548405], [3.473093, 5.819234, 13.757438], [4.866022, -0.182701, 13.127717], [3.473093, 2.153963, 12.572871], [4.866022, 4.440197, 11.824924], [3.473093, 6.74884, 11.146258], [4.866022, 0.751398, 10.580595], [3.473093, 3.06004, 9.901929], [4.866022, 5.346274, 9.153982], [3.473093, 7.682938, 8.599136], [4.866022, 1.681003, 7.969415], [3.473093, 3.993714, 7.178448], [4.866022, 6.254669, 6.51159], [3.473093, 0.234237, 6.015395], [6.258952, 4.967512, 16.358728], [7.651882, 0.787674, 17.532526], [6.258952, 3.085748, 18.166855], [7.651882, 5.41784, 18.670108], [6.258952, -0.672473, 19.336219], [7.651882, 1.645806, 20.129926], [6.258952, 4.046754, 20.746951], [7.651882, 6.384783, 21.322869], [6.258952, 1.115454, 0.403984], [7.651882, 3.453483, 0.979902], [6.258952, 5.854431, 1.596927], [7.651882, 8.172711, 2.390634], [6.258952, 2.082397, 3.056745], [7.651882, 4.414489, 3.559998], [6.258952, 6.712563, 4.194327], [7.651882, 2.532725, 5.368125], [7.651882, 7.266, 15.711458], [6.258952, 1.245569, 15.215263], [7.651882, 3.506523, 14.548405], [6.258952, 5.819234, 13.757438], [7.651882, -0.182701, 13.127717], [6.258952, 2.153963, 12.572871], [7.651882, 4.440197, 11.824924], [6.258952, 6.74884, 11.146258], [7.651882, 0.751398, 10.580595], [6.258952, 3.06004, 9.901929], [7.651882, 5.346274, 9.153982], [6.258952, 7.682938, 8.599136], [7.651882, 1.681003, 7.969415], [6.258952, 3.993714, 7.178448], [7.651882, 6.254669, 6.51159], [6.258952, 0.234237, 6.015395]]}}, {"cell": "Σ9(221) tilt boundary with one Mg", "site": "in place of one Pt, 0.1 Å from site 8, with like sites only 2.78 Å apart, 12 neighbours at 2.67–2.81 Å and the next at 3.85", "energy_from_the_grain_eV": -0.188, "k_mesh": [4, 4, 2], "energy_eV": -1192918.2233908544, "stress_GPa": [[3.4547, -0.0, -0.0], [-0.0, 2.3156, 0.0138], [-0.0, 0.0138, -1.1117]], "total_site_moment_bohr_magnetons": 0.0, "start_made_by": "relaxation in the learned potential PET-OMat", "start_angstrom": {"symbols": ["Pt", "Pt", "Pt", "Pt", "Pt", "Pt", "Pt", "Pt", "Pt", "Pt", "Pt", "Pt", "Pt", "Pt", "Pt", "Pt", "Pt", "Pt", "Pt", "Pt", "Pt", "Pt", "Pt", "Pt", "Pt", "Pt", "Pt", "Pt", "Pt", "Pt", "Pt", "Pt", "Pt", "Pt", "Pt", "Pt", "Pt", "Pt", "Pt", "Pt", "Pt", "Pt", "Pt", "Pt", "Pt", "Pt", "Pt", "Pt", "Pt", "Pt", "Pt", "Pt", "Pt", "Pt", "Pt", "Pt", "Pt", "Pt", "Pt", "Pt", "Pt", "Pt", "Pt", "Pt", "Pt", "Pt", "Pt", "Pt", "Pt", "Pt", "Mg", "Pt", "Pt", "Pt", "Pt", "Pt", "Pt", "Pt", "Pt", "Pt", "Pt", "Pt", "Pt", "Pt", "Pt", "Pt", "Pt", "Pt", "Pt", "Pt", "Pt", "Pt", "Pt", "Pt", "Pt", "Pt"], "cell": [[8.357578, 0.0, 0.0], [0.0, 8.357578, 0.0], [0.0, -0.835758, 21.700238]], "positions": [[0.693045, 4.957714, 16.357032], [2.081107, 0.794344, 17.542888], [0.673358, 3.093904, 18.178694], [2.081107, 5.395344, 18.69074], [0.704627, -0.67532, 19.35946], [2.081107, 1.679083, 20.138326], [0.648922, 4.060932, 20.748006], [2.081107, 6.388082, 21.342104], [0.696306, 1.160122, 0.423532], [2.081107, 3.492452, 0.985935], [0.684268, 5.857165, 1.596161], [2.081107, 8.164312, 2.394904], [0.695053, 2.053751, 3.081885], [2.081107, 4.413494, 3.563037], [0.682642, 6.708996, 4.202291], [2.081107, 2.553048, 5.38086], [2.081107, 7.263916, 15.724912], [0.686452, 1.240667, 15.223759], [2.081107, 3.495917, 14.546398], [0.688977, 5.816305, 13.764822], [2.081107, -0.184541, 13.136947], [0.687606, 2.150172, 12.576918], [2.081107, 4.439166, 11.830291], [0.688123, 6.749676, 11.153974], [2.081107, 0.751246, 10.585197], [0.688217, 3.061341, 9.906645], [2.081107, 5.350407, 9.161653], [0.688472, 7.688287, 8.603075], [2.081107, 1.684761, 7.972848], [0.686631, 4.000781, 7.184587], [2.081107, 6.263739, 6.517426], [0.688184, 0.243808, 6.013323], [3.469169, 4.957714, 16.357032], [4.85784, 0.789467, 17.548021], [3.488856, 3.093904, 18.178694], [4.875984, 5.453844, 18.669392], [3.457587, -0.67532, 19.35946], [4.872764, 1.660227, 20.13646], [3.513292, 4.060932, 20.748006], [4.878755, 6.376111, 21.317139], [3.465909, 1.160122, 0.423532], [4.881979, 3.485366, 0.960802], [3.477946, 5.857165, 1.596161], [4.872803, 8.158463, 2.380942], [3.467162, 2.053751, 3.081885], [4.866849, 4.416294, 3.54329], [3.479573, 6.708996, 4.202291], [4.874584, 2.544186, 5.365274], [4.864256, 7.263308, 15.725622], [3.475762, 1.240667, 15.223759], [4.869709, 3.499804, 14.555274], [3.473237, 5.816305, 13.764822], [4.866405, -0.186271, 13.136953], [3.474608, 2.150172, 12.576918], [4.866909, 4.438568, 11.832163], [3.474091, 6.749676, 11.153974], [4.866247, 0.752993, 10.587569], [3.473997, 3.061341, 9.906645], [4.866827, 5.348293, 9.162438], [3.473742, 7.688287, 8.603075], [4.866244, 1.687504, 7.971634], [3.475583, 4.000781, 7.184587], [4.866258, 6.26535, 6.526662], [3.47403, 0.243808, 6.013323], [6.259896, 4.9736, 16.36072], [7.661952, 0.789467, 17.548021], [6.259896, 3.099705, 18.168545], [7.643808, 5.453844, 18.669392], [6.259896, -0.65051, 19.353798], [7.647028, 1.660227, 20.13646], [6.259896, 4.049522, 20.686468], [7.641037, 6.376111, 21.317139], [6.259896, 1.119833, 0.396927], [7.637814, 3.485366, 0.960802], [6.259896, 5.851353, 1.579368], [7.646989, 8.158463, 2.380942], [6.259896, 2.08601, 3.031075], [7.652944, 4.416294, 3.54329], [6.259896, 6.722335, 4.222147], [7.645208, 2.544186, 5.365274], [7.655537, 7.263308, 15.725622], [6.259896, 1.234396, 15.225398], [7.650083, 3.499804, 14.555274], [6.259896, 5.817506, 13.763453], [7.653387, -0.186271, 13.136953], [6.259896, 2.150663, 12.580153], [7.652883, 4.438568, 11.832163], [6.259896, 6.749607, 11.154787], [7.653545, 0.752993, 10.587569], [6.259896, 3.060711, 9.907825], [7.652965, 5.348293, 9.162438], [6.259896, 7.688074, 8.612409], [7.653549, 1.687504, 7.971634], [6.259896, 3.999888, 7.181927], [7.653534, 6.26535, 6.526662], [6.259896, 0.244348, 6.030655]]}, "relaxed_by_dft_angstrom": {"symbols": ["Pt", "Pt", "Pt", "Pt", "Pt", "Pt", "Pt", "Pt", "Pt", "Pt", "Pt", "Pt", "Pt", "Pt", "Pt", "Pt", "Pt", "Pt", "Pt", "Pt", "Pt", "Pt", "Pt", "Pt", "Pt", "Pt", "Pt", "Pt", "Pt", "Pt", "Pt", "Pt", "Pt", "Pt", "Pt", "Pt", "Pt", "Pt", "Pt", "Pt", "Pt", "Pt", "Pt", "Pt", "Pt", "Pt", "Pt", "Pt", "Pt", "Pt", "Pt", "Pt", "Pt", "Pt", "Pt", "Pt", "Pt", "Pt", "Pt", "Pt", "Pt", "Pt", "Pt", "Pt", "Pt", "Pt", "Pt", "Pt", "Pt", "Pt", "Mg", "Pt", "Pt", "Pt", "Pt", "Pt", "Pt", "Pt", "Pt", "Pt", "Pt", "Pt", "Pt", "Pt", "Pt", "Pt", "Pt", "Pt", "Pt", "Pt", "Pt", "Pt", "Pt", "Pt", "Pt", "Pt"], "cell": [[8.357578, 0.0, 0.0], [0.0, 8.357578, 0.0], [0.0, -0.835758, 21.700238]], "positions": [[0.689443, 4.952034, 16.364589], [2.081107, 0.797308, 17.535929], [0.680564, 3.091032, 18.185463], [2.081107, 5.397486, 18.698222], [0.70135, -0.670456, 19.353144], [2.081107, 1.668867, 20.138666], [0.648533, 4.057701, 20.749288], [2.081107, 6.391699, 21.338456], [0.696706, 1.161999, 0.42717], [2.081107, 3.506074, 0.982937], [0.685017, 5.865666, 1.597094], [2.081107, 8.156588, 2.393707], [0.696875, 2.044381, 3.077009], [2.081107, 4.413041, 3.556759], [0.681791, 6.705458, 4.209689], [2.081107, 2.554602, 5.375162], [2.081107, 7.255621, 15.72999], [0.687532, 1.235162, 15.218345], [2.081107, 3.495337, 14.547422], [0.68777, 5.812655, 13.769582], [2.081107, -0.186755, 13.13993], [0.687505, 2.148429, 12.574076], [2.081107, 4.438479, 11.832144], [0.687535, 6.750806, 11.157825], [2.081107, 0.750089, 10.582422], [0.687866, 3.062396, 9.905077], [2.081107, 5.352051, 9.166259], [0.688595, 7.689966, 8.602309], [2.081107, 1.688379, 7.970553], [0.687458, 4.003817, 7.181865], [2.081107, 6.26837, 6.522662], [0.688287, 0.248902, 6.011311], [3.472771, 4.952034, 16.364589], [4.861451, 0.806529, 17.540057], [3.48165, 3.091032, 18.185463], [4.870115, 5.454044, 18.685193], [3.460864, -0.670456, 19.353144], [4.872782, 1.659815, 20.142261], [3.513681, 4.057701, 20.749288], [4.880887, 6.373744, 21.31275], [3.465508, 1.161999, 0.42717], [4.881879, 3.492908, 0.958839], [3.477197, 5.865666, 1.597094], [4.87393, 8.150253, 2.376108], [3.465339, 2.044381, 3.077009], [4.859955, 4.413552, 3.53479], [3.480423, 6.705458, 4.209689], [4.87671, 2.546828, 5.360812], [4.86394, 7.260547, 15.732192], [3.474682, 1.235162, 15.218345], [4.871015, 3.497058, 14.559378], [3.474444, 5.812655, 13.769582], [4.866099, -0.188132, 13.13918], [3.474709, 2.148429, 12.574076], [4.866819, 4.43778, 11.833237], [3.474679, 6.750806, 11.157825], [4.866925, 0.752779, 10.583729], [3.474348, 3.062396, 9.905077], [4.866647, 5.351203, 9.164731], [3.473619, 7.689966, 8.602309], [4.867125, 1.690789, 7.966926], [3.474756, 4.003817, 7.181865], [4.865497, 6.268986, 6.531073], [3.473927, 0.248902, 6.011311], [6.259896, 4.981126, 16.37335], [7.658341, 0.806529, 17.540057], [6.259896, 3.103728, 18.176725], [7.649677, 5.454044, 18.685193], [6.259896, -0.645351, 19.350627], [7.64701, 1.659815, 20.142261], [6.259896, 4.039879, 20.68075], [7.638905, 6.373744, 21.31275], [6.259896, 1.1193, 0.39957], [7.637913, 3.492908, 0.958839], [6.259896, 5.845157, 1.569277], [7.645862, 8.150253, 2.376108], [6.259896, 2.080203, 3.024399], [7.659837, 4.413552, 3.53479], [6.259896, 6.706609, 4.225606], [7.643083, 2.546828, 5.360812], [7.655852, 7.260547, 15.732192], [6.259896, 1.230311, 15.217738], [7.648777, 3.497058, 14.559378], [6.259896, 5.813649, 13.768361], [7.653693, -0.188132, 13.13918], [6.259896, 2.149592, 12.577405], [7.652973, 4.43778, 11.833237], [6.259896, 6.750992, 11.158301], [7.652867, 0.752779, 10.583729], [6.259896, 3.062762, 9.905317], [7.653145, 5.351203, 9.164731], [6.259896, 7.690983, 8.608007], [7.652667, 1.690789, 7.966926], [6.259896, 4.005661, 7.180311], [7.654295, 6.268986, 6.531073], [6.259896, 0.246329, 6.020568]]}}, {"cell": "Σ9(221) tilt boundary with one Mg", "site": "in place of one Pt, 0.0 Å from site 5, with like sites only 2.76 Å apart, 12 neighbours at 2.74–2.85 Å and the next at 3.81", "energy_from_the_grain_eV": 0.001, "k_mesh": [4, 4, 2], "energy_eV": -1192918.0341520552, "stress_GPa": [[3.4235, -0.0, -0.0], [-0.0, 2.1655, 0.2236], [-0.0, 0.2236, -1.0186]], "total_site_moment_bohr_magnetons": 0.0, "start_made_by": "relaxation in the learned potential PET-OMat", "start_angstrom": {"symbols": ["Pt", "Pt", "Pt", "Pt", "Pt", "Pt", "Pt", "Pt", "Pt", "Pt", "Pt", "Pt", "Pt", "Pt", "Pt", "Pt", "Pt", "Pt", "Pt", "Pt", "Pt", "Pt", "Pt", "Pt", "Pt", "Pt", "Pt", "Pt", "Pt", "Pt", "Pt", "Pt", "Pt", "Pt", "Pt", "Pt", "Pt", "Pt", "Pt", "Pt", "Mg", "Pt", "Pt", "Pt", "Pt", "Pt", "Pt", "Pt", "Pt", "Pt", "Pt", "Pt", "Pt", "Pt", "Pt", "Pt", "Pt", "Pt", "Pt", "Pt", "Pt", "Pt", "Pt", "Pt", "Pt", "Pt", "Pt", "Pt", "Pt", "Pt", "Pt", "Pt", "Pt", "Pt", "Pt", "Pt", "Pt", "Pt", "Pt", "Pt", "Pt", "Pt", "Pt", "Pt", "Pt", "Pt", "Pt", "Pt", "Pt", "Pt", "Pt", "Pt", "Pt", "Pt", "Pt", "Pt"], "cell": [[8.357578, 0.0, 0.0], [0.0, 8.357578, 0.0], [0.0, -0.835758, 21.700238]], "positions": [[0.689445, 4.995755, 16.363783], [2.083381, 0.799875, 17.54711], [0.676202, 3.095676, 18.143864], [2.078676, 5.416283, 18.690556], [0.693816, -0.676288, 19.350559], [2.090252, 1.643636, 20.134326], [0.676959, 3.990482, 20.756195], [2.077258, 6.368834, 21.33209], [0.736866, 1.099511, 0.404748], [2.091459, 3.429395, 0.978775], [0.682602, 5.870161, 1.59861], [2.090876, 8.184156, 2.393194], [0.694185, 2.066776, 3.05956], [2.079897, 4.413446, 3.554307], [0.671217, 6.67092, 4.219809], [2.077375, 2.535374, 5.372202], [2.081854, 7.28375, 15.718951], [0.68716, 1.265028, 15.22544], [2.082419, 3.521992, 14.556183], [0.688897, 5.83353, 13.760121], [2.080919, -0.168923, 13.134896], [0.688896, 2.166636, 12.579744], [2.081546, 4.450549, 11.829999], [0.688628, 6.761263, 11.15287], [2.081244, 0.762625, 10.585425], [0.688594, 3.068945, 9.90625], [2.082054, 5.355914, 9.160604], [0.690249, 7.697413, 8.605123], [2.081186, 1.689908, 7.970306], [0.687938, 4.00604, 7.184833], [2.085, 6.265726, 6.520237], [0.689584, 0.239311, 6.008367], [3.474037, 4.987505, 16.370697], [4.864693, 0.799875, 17.54711], [3.474037, 3.093834, 18.179448], [4.869398, 5.416283, 18.690556], [3.474037, -0.664075, 19.374152], [4.857821, 1.643636, 20.134326], [3.474037, 4.045386, 20.759414], [4.870815, 6.368834, 21.33209], [3.474037, 1.102483, 0.368841], [4.856615, 3.429395, 0.978775], [3.474037, 5.852236, 1.600098], [4.857198, 8.184156, 2.393194], [3.474037, 2.114776, 3.026558], [4.868177, 4.413446, 3.554307], [3.474037, 6.721802, 4.188891], [4.870698, 2.535374, 5.372202], [4.866219, 7.28375, 15.718951], [3.474037, 1.259383, 15.225533], [4.865655, 3.521992, 14.556183], [3.474037, 5.832609, 13.763681], [4.867154, -0.168923, 13.134896], [3.474037, 2.165597, 12.579794], [4.866527, 4.450549, 11.829999], [3.474037, 6.76059, 11.152918], [4.866829, 0.762625, 10.585425], [3.474037, 3.069213, 9.905361], [4.866019, 5.355914, 9.160604], [3.474037, 7.693479, 8.603311], [4.866887, 1.689908, 7.970306], [3.474037, 4.000292, 7.178993], [4.863074, 6.265726, 6.520237], [3.474037, 0.242628, 6.011546], [6.258629, 4.995755, 16.363783], [7.652826, 0.788594, 17.541883], [6.271872, 3.095676, 18.143864], [7.652826, 5.413747, 18.690885], [6.254257, -0.676288, 19.350559], [7.652826, 1.612044, 20.137193], [6.271114, 3.990482, 20.756195], [7.652826, 6.380106, 21.328902], [6.211208, 1.099511, 0.404748], [7.652826, 3.408688, 0.98548], [6.265471, 5.870161, 1.59861], [7.652826, 8.177141, 2.386651], [6.253888, 2.066776, 3.05956], [7.652826, 4.399287, 3.538851], [6.276857, 6.67092, 4.219809], [7.652826, 2.541417, 5.371425], [7.652826, 7.283057, 15.710417], [6.260913, 1.265028, 15.22544], [7.652826, 3.524751, 14.553748], [6.259176, 5.83353, 13.760121], [7.652826, -0.167226, 13.132033], [6.259177, 2.166636, 12.579744], [7.652826, 4.451001, 11.829371], [6.259446, 6.761263, 11.15287], [7.652826, 0.764133, 10.585828], [6.25948, 3.068945, 9.90625], [7.652826, 5.3567, 9.165495], [6.257824, 7.697413, 8.605123], [7.652826, 1.691415, 7.969447], [6.260135, 4.00604, 7.184833], [7.652826, 6.275456, 6.542807], [6.258489, 0.239311, 6.008367]]}, "relaxed_by_dft_angstrom": {"symbols": ["Pt", "Pt", "Pt", "Pt", "Pt", "Pt", "Pt", "Pt", "Pt", "Pt", "Pt", "Pt", "Pt", "Pt", "Pt", "Pt", "Pt", "Pt", "Pt", "Pt", "Pt", "Pt", "Pt", "Pt", "Pt", "Pt", "Pt", "Pt", "Pt", "Pt", "Pt", "Pt", "Pt", "Pt", "Pt", "Pt", "Pt", "Pt", "Pt", "Pt", "Mg", "Pt", "Pt", "Pt", "Pt", "Pt", "Pt", "Pt", "Pt", "Pt", "Pt", "Pt", "Pt", "Pt", "Pt", "Pt", "Pt", "Pt", "Pt", "Pt", "Pt", "Pt", "Pt", "Pt", "Pt", "Pt", "Pt", "Pt", "Pt", "Pt", "Pt", "Pt", "Pt", "Pt", "Pt", "Pt", "Pt", "Pt", "Pt", "Pt", "Pt", "Pt", "Pt", "Pt", "Pt", "Pt", "Pt", "Pt", "Pt", "Pt", "Pt", "Pt", "Pt", "Pt", "Pt", "Pt"], "cell": [[8.357578, 0.0, 0.0], [0.0, 8.357578, 0.0], [0.0, -0.835758, 21.700238]], "positions": [[0.692389, 4.99895, 16.370957], [2.08396, 0.800822, 17.545606], [0.675716, 3.094631, 18.141885], [2.078775, 5.417347, 18.706273], [0.68961, -0.677144, 19.350648], [2.092569, 1.641807, 20.134022], [0.676362, 3.985951, 20.758191], [2.079725, 6.37714, 21.340345], [0.737267, 1.102362, 0.403475], [2.092876, 3.429483, 0.975254], [0.68458, 5.869354, 1.597014], [2.091358, 8.182663, 2.391769], [0.691406, 2.069285, 3.051314], [2.075517, 4.410384, 3.553046], [0.672603, 6.673317, 4.218928], [2.08064, 2.52558, 5.364615], [2.082393, 7.281586, 15.721704], [0.687827, 1.263975, 15.224517], [2.082341, 3.521579, 14.559777], [0.689569, 5.832451, 13.763804], [2.081388, -0.168875, 13.137027], [0.688893, 2.166999, 12.578654], [2.081041, 4.450259, 11.83095], [0.688592, 6.763012, 11.156008], [2.081666, 0.763495, 10.582262], [0.688649, 3.07101, 9.904673], [2.081499, 5.357864, 9.161137], [0.690122, 7.698547, 8.604596], [2.082721, 1.692628, 7.967668], [0.68786, 4.003366, 7.179941], [2.0833, 6.264228, 6.521452], [0.689358, 0.238621, 6.006984], [3.474037, 4.990364, 16.378553], [4.864114, 0.800822, 17.545606], [3.474037, 3.094993, 18.181428], [4.869298, 5.417347, 18.706273], [3.474037, -0.658041, 19.382007], [4.855504, 1.641807, 20.134022], [3.474037, 4.045664, 20.765951], [4.868348, 6.37714, 21.340345], [3.474037, 1.105637, 0.371262], [4.855197, 3.429483, 0.975254], [3.474037, 5.854116, 1.604192], [4.856716, 8.182663, 2.391769], [3.474037, 2.123475, 3.006679], [4.872557, 4.410384, 3.553046], [3.474037, 6.706942, 4.193436], [4.867434, 2.52558, 5.364615], [4.86568, 7.281586, 15.721704], [3.474037, 1.258415, 15.226538], [4.865733, 3.521579, 14.559777], [3.474037, 5.829687, 13.766245], [4.866686, -0.168875, 13.137027], [3.474037, 2.16531, 12.579902], [4.867033, 4.450259, 11.83095], [3.474037, 6.761686, 11.155424], [4.866407, 0.763495, 10.582262], [3.474037, 3.072179, 9.903929], [4.866574, 5.357864, 9.161137], [3.474037, 7.695119, 8.600332], [4.865353, 1.692628, 7.967668], [3.474037, 4.003409, 7.174869], [4.864774, 6.264228, 6.521452], [3.474037, 0.239455, 6.006198], [6.255685, 4.99895, 16.370957], [7.652826, 0.786882, 17.535759], [6.272357, 3.094631, 18.141885], [7.652826, 5.411428, 18.695696], [6.258463, -0.677144, 19.350648], [7.652826, 1.603228, 20.126557], [6.271711, 3.985951, 20.758191], [7.652826, 6.377166, 21.32999], [6.210807, 1.102362, 0.403475], [7.652826, 3.412979, 0.980625], [6.263493, 5.869354, 1.597014], [7.652826, 8.175242, 2.386362], [6.256668, 2.069285, 3.051314], [7.652826, 4.403937, 3.538385], [6.27547, 6.673317, 4.218928], [7.652826, 2.538559, 5.362743], [7.652826, 7.280454, 15.711262], [6.260246, 1.263975, 15.224517], [7.652826, 3.524552, 14.557904], [6.258505, 5.832451, 13.763804], [7.652826, -0.166469, 13.133443], [6.25918, 2.166999, 12.578654], [7.652826, 4.451548, 11.830448], [6.259482, 6.763012, 11.156008], [7.652826, 0.765683, 10.583672], [6.259425, 3.07101, 9.904673], [7.652826, 5.358618, 9.16583], [6.257952, 7.698547, 8.604596], [7.652826, 1.692691, 7.967527], [6.260214, 4.003366, 7.179941], [7.652826, 6.275182, 6.545597], [6.258715, 0.238621, 6.006984]]}}, {"cell": "Σ9(221) tilt boundary with one Mg", "site": "in place of one Pt, 0.3 Å from site 3, with like sites only 2.79 Å apart, 11 neighbours at 2.63–3.12 Å and the next at 3.64", "energy_from_the_grain_eV": 0.094, "k_mesh": [4, 4, 2], "energy_eV": -1192917.9412803194, "stress_GPa": [[3.2729, -0.0, -0.0], [-0.0, 2.2078, -0.0398], [-0.0, -0.0398, -1.1095]], "total_site_moment_bohr_magnetons": 0.0, "start_made_by": "relaxation in the learned potential PET-OMat", "start_angstrom": {"symbols": ["Pt", "Pt", "Pt", "Pt", "Pt", "Pt", "Pt", "Pt", "Pt", "Pt", "Pt", "Pt", "Pt", "Pt", "Pt", "Pt", "Pt", "Pt", "Pt", "Pt", "Pt", "Pt", "Pt", "Pt", "Pt", "Pt", "Pt", "Pt", "Pt", "Pt", "Pt", "Pt", "Pt", "Pt", "Pt", "Pt", "Pt", "Pt", "Pt", "Pt", "Pt", "Pt", "Pt", "Pt", "Pt", "Pt", "Pt", "Pt", "Pt", "Pt", "Pt", "Pt", "Pt", "Pt", "Pt", "Pt", "Pt", "Pt", "Pt", "Pt", "Pt", "Pt", "Pt", "Pt", "Pt", "Pt", "Pt", "Pt", "Pt", "Pt", "Pt", "Pt", "Pt", "Pt", "Pt", "Pt", "Pt", "Pt", "Pt", "Pt", "Pt", "Pt", "Pt", "Pt", "Pt", "Pt", "Pt", "Pt", "Pt", "Pt", "Pt", "Pt", "Pt", "Pt", "Pt", "Mg"], "cell": [[8.357578, 0.0, 0.0], [0.0, 8.357578, 0.0], [0.0, -0.835758, 21.700238]], "positions": [[0.686638, 4.952952, 16.362896], [2.081107, 0.792113, 17.541936], [0.688666, 3.08237, 18.182273], [2.081107, 5.418539, 18.67162], [0.687068, -0.674464, 19.342139], [2.081107, 1.636259, 20.147803], [0.690053, 4.044013, 20.750802], [2.081107, 6.384556, 21.326482], [0.688644, 1.101285, 0.428805], [2.081107, 3.440185, 0.994152], [0.691103, 5.851925, 1.594711], [2.081107, 8.148987, 2.413222], [0.690151, 2.041691, 3.093185], [2.081107, 4.404179, 3.561955], [0.680719, 6.697432, 4.220824], [2.081107, 2.553158, 5.402794], [2.081107, 7.261148, 15.732116], [0.687653, 1.240688, 15.220305], [2.081107, 3.501593, 14.55669], [0.686083, 5.823847, 13.771675], [2.081107, -0.17717, 13.146356], [0.685465, 2.160257, 12.573153], [2.081107, 4.456348, 11.850154], [0.685395, 6.76843, 11.164508], [2.081107, 0.759833, 10.597007], [0.689755, 3.075106, 9.92272], [2.081107, 5.372753, 9.188806], [0.687683, 7.705535, 8.601587], [2.081107, 1.680413, 7.988957], [0.699675, 4.003943, 7.243997], [2.081107, 6.287081, 6.534572], [0.660383, 0.265244, 6.021855], [3.475577, 4.952952, 16.362896], [4.868791, 0.791776, 17.53606], [3.473548, 3.08237, 18.182273], [4.867283, 5.4164, 18.669213], [3.475146, -0.674464, 19.342139], [4.869182, 1.630508, 20.139723], [3.472162, 4.044013, 20.750802], [4.866358, 6.38446, 21.327804], [3.47357, 1.101285, 0.428805], [4.867129, 3.427664, 0.966748], [3.471111, 5.851925, 1.594711], [4.877681, 8.146509, 2.435423], [3.472063, 2.041691, 3.093185], [4.843579, 4.375821, 3.49333], [3.481495, 6.697432, 4.220824], [4.839138, 2.629726, 5.401877], [4.865291, 7.261426, 15.724422], [3.474562, 1.240688, 15.220305], [4.867469, 3.500806, 14.543235], [3.476131, 5.823847, 13.771675], [4.868705, -0.171236, 13.133465], [3.47675, 2.160257, 12.573153], [4.87142, 4.455361, 11.823232], [3.476819, 6.76843, 11.164508], [4.874039, 0.760191, 10.557639], [3.472459, 3.075106, 9.92272], [4.875139, 5.39094, 9.162316], [3.474532, 7.705535, 8.601587], [4.887888, 1.684038, 7.937133], [3.462539, 4.003943, 7.243997], [4.87481, 6.32813, 6.521666], [3.501831, 0.265244, 6.021855], [6.259896, 4.95623, 16.352761], [7.651001, 0.791776, 17.53606], [6.259896, 3.084686, 18.172052], [7.65251, 5.4164, 18.669213], [6.259896, -0.677026, 19.342751], [7.650611, 1.630508, 20.139723], [6.259896, 4.041629, 20.742622], [7.653434, 6.38446, 21.327804], [6.259896, 1.096984, 0.443002], [7.652663, 3.427664, 0.966748], [6.259896, 5.847537, 1.581522], [7.642112, 8.146509, 2.435423], [6.259896, 2.04905, 3.121368], [7.676214, 4.375821, 3.49333], [6.259896, 6.559964, 4.209447], [7.680655, 2.629726, 5.401877], [7.654502, 7.261426, 15.724422], [6.259896, 1.23998, 15.212562], [7.652324, 3.500806, 14.543235], [6.259896, 5.823132, 13.766719], [7.651087, -0.171236, 13.133465], [6.259896, 2.16146, 12.552254], [7.648372, 4.455361, 11.823232], [6.259896, 6.769827, 11.162113], [7.645753, 0.760191, 10.557639], [6.259896, 3.076952, 9.874371], [7.644653, 5.39094, 9.162316], [6.259896, 7.732187, 8.521647], [7.631904, 1.684038, 7.937133], [6.259896, 4.049959, 7.177541], [7.644983, 6.32813, 6.521666], [6.259896, 0.34737, 5.732933]]}, "relaxed_by_dft_angstrom": {"symbols": ["Pt", "Pt", "Pt", "Pt", "Pt", "Pt", "Pt", "Pt", "Pt", "Pt", "Pt", "Pt", "Pt", "Pt", "Pt", "Pt", "Pt", "Pt", "Pt", "Pt", "Pt", "Pt", "Pt", "Pt", "Pt", "Pt", "Pt", "Pt", "Pt", "Pt", "Pt", "Pt", "Pt", "Pt", "Pt", "Pt", "Pt", "Pt", "Pt", "Pt", "Pt", "Pt", "Pt", "Pt", "Pt", "Pt", "Pt", "Pt", "Pt", "Pt", "Pt", "Pt", "Pt", "Pt", "Pt", "Pt", "Pt", "Pt", "Pt", "Pt", "Pt", "Pt", "Pt", "Pt", "Pt", "Pt", "Pt", "Pt", "Pt", "Pt", "Pt", "Pt", "Pt", "Pt", "Pt", "Pt", "Pt", "Pt", "Pt", "Pt", "Pt", "Pt", "Pt", "Pt", "Pt", "Pt", "Pt", "Pt", "Pt", "Pt", "Pt", "Pt", "Pt", "Pt", "Pt", "Mg"], "cell": [[8.357578, 0.0, 0.0], [0.0, 8.357578, 0.0], [0.0, -0.835758, 21.700238]], "positions": [[0.687989, 4.957326, 16.367101], [2.081107, 0.799974, 17.536757], [0.688261, 3.084254, 18.182162], [2.081107, 5.418655, 18.676712], [0.687084, -0.672161, 19.33898], [2.081107, 1.635238, 20.143878], [0.688034, 4.040408, 20.752169], [2.081107, 6.380649, 21.325967], [0.689841, 1.099513, 0.426895], [2.081107, 3.437228, 0.99126], [0.688462, 5.845883, 1.596166], [2.081107, 8.13782, 2.411742], [0.695371, 2.039213, 3.087933], [2.081107, 4.401714, 3.558619], [0.68254, 6.683218, 4.224884], [2.081107, 2.552302, 5.401952], [2.081107, 7.261615, 15.733396], [0.68768, 1.238875, 15.21311], [2.081107, 3.501825, 14.555675], [0.684085, 5.825736, 13.776781], [2.081107, -0.176355, 13.145774], [0.684558, 2.156661, 12.566574], [2.081107, 4.459515, 11.860712], [0.685408, 6.768093, 11.164108], [2.081107, 0.751834, 10.588386], [0.690502, 3.075314, 9.93033], [2.081107, 5.369268, 9.195231], [0.685012, 7.703815, 8.590486], [2.081107, 1.678568, 7.99015], [0.700566, 4.004265, 7.247027], [2.081107, 6.291622, 6.544259], [0.657635, 0.263656, 6.014251], [3.474225, 4.957326, 16.367101], [4.868969, 0.802337, 17.531747], [3.473953, 3.084254, 18.182162], [4.868094, 5.420677, 18.672706], [3.47513, -0.672161, 19.33898], [4.868427, 1.632453, 20.143897], [3.47418, 4.040408, 20.752169], [4.865492, 6.384913, 21.326311], [3.472374, 1.099513, 0.426895], [4.867351, 3.426758, 0.980507], [3.473753, 5.845883, 1.596166], [4.873233, 8.14713, 2.429829], [3.466844, 2.039213, 3.087933], [4.853673, 4.383827, 3.511664], [3.479675, 6.683218, 4.224884], [4.83345, 2.62291, 5.398471], [4.867473, 7.2605, 15.730481], [3.474534, 1.238875, 15.21311], [4.867252, 3.498946, 14.544575], [3.478129, 5.825736, 13.776781], [4.868112, -0.173049, 13.130698], [3.477656, 2.156661, 12.566574], [4.871926, 4.455801, 11.828867], [3.476806, 6.768093, 11.164108], [4.87556, 0.754512, 10.544379], [3.471712, 3.075314, 9.93033], [4.875902, 5.391413, 9.168199], [3.477202, 7.703815, 8.590486], [4.889032, 1.688126, 7.934806], [3.461648, 4.004265, 7.247027], [4.876625, 6.329671, 6.52399], [3.504579, 0.263656, 6.014251], [6.259896, 4.951842, 16.357241], [7.650824, 0.802337, 17.531747], [6.259896, 3.087746, 18.180555], [7.651698, 5.420677, 18.672706], [6.259896, -0.670212, 19.33911], [7.651366, 1.632453, 20.143897], [6.259896, 4.038749, 20.746737], [7.6543, 6.384913, 21.326311], [6.259896, 1.096571, 0.438237], [7.652442, 3.426758, 0.980507], [6.259896, 5.846954, 1.573565], [7.646559, 8.14713, 2.429829], [6.259896, 2.046272, 3.123001], [7.666119, 4.383827, 3.511664], [6.259896, 6.595984, 4.195829], [7.686342, 2.62291, 5.398471], [7.652319, 7.2605, 15.730481], [6.259896, 1.234074, 15.202784], [7.65254, 3.498946, 14.544575], [6.259896, 5.822369, 13.774119], [7.65168, -0.173049, 13.130698], [6.259896, 2.157691, 12.54456], [7.647866, 4.455801, 11.828867], [6.259896, 6.769273, 11.162096], [7.644232, 0.754512, 10.544379], [6.259896, 3.082114, 9.875487], [7.64389, 5.391413, 9.168199], [6.259896, 7.726846, 8.499555], [7.630761, 1.688126, 7.934806], [6.259896, 4.054141, 7.174048], [7.643167, 6.329671, 6.52399], [6.259896, 0.361574, 5.750165]]}}, {"cell": "clean Σ5(100) twist boundary", "k_mesh": [4, 4, 2], "energy_eV": -1253672.4821451278, "stress_GPa": [[2.4129, -0.0, 0.0], [-0.0, 2.4129, -0.0], [0.0, -0.0, -0.9947]], "total_site_moment_bohr_magnetons": 0.0, "start_made_by": "relaxation in the learned potential PET-OMat", "start_angstrom": {"symbols": ["Pt", "Pt", "Pt", "Pt", "Pt", "Pt", "Pt", "Pt", "Pt", "Pt", "Pt", "Pt", "Pt", "Pt", "Pt", "Pt", "Pt", "Pt", "Pt", "Pt", "Pt", "Pt", "Pt", "Pt", "Pt", "Pt", "Pt", "Pt", "Pt", "Pt", "Pt", "Pt", "Pt", "Pt", "Pt", "Pt", "Pt", "Pt", "Pt", "Pt", "Pt", "Pt", "Pt", "Pt", "Pt", "Pt", "Pt", "Pt", "Pt", "Pt", "Pt", "Pt", "Pt", "Pt", "Pt", "Pt", "Pt", "Pt", "Pt", "Pt", "Pt", "Pt", "Pt", "Pt", "Pt", "Pt", "Pt", "Pt", "Pt", "Pt", "Pt", "Pt", "Pt", "Pt", "Pt", "Pt", "Pt", "Pt", "Pt", "Pt", "Pt", "Pt", "Pt", "Pt", "Pt", "Pt", "Pt", "Pt", "Pt", "Pt", "Pt", "Pt", "Pt", "Pt", "Pt", "Pt", "Pt", "Pt", "Pt", "Pt"], "cell": [[8.357578, -2.785859, 0.0], [2.785859, 8.357578, 0.0], [0.0, 0.0, 20.254744]], "positions": [[8.416863, 2.806473, 16.38125], [2.733292, 2.79215, 16.38125], [2.79638, 5.529245, 16.38125], [5.575078, 2.799312, 16.063227], [8.353775, 0.069378, 16.38125], [9.761777, 4.234107, 18.28281], [4.224013, 4.184331, 18.28281], [6.926142, 1.414292, 18.28281], [1.388378, 1.364517, 18.28281], [1.396289, 4.192241, 18.35527], [8.360937, -2.772407, 0.010568], [8.36079, -0.001973, 0.010568], [8.345511, 2.799459, 0.010568], [2.804644, 2.799164, 0.010568], [2.789365, 5.600597, 0.010568], [1.388378, 1.364517, 1.993071], [9.753866, 1.406382, 1.92061], [9.761777, 4.234107, 1.993071], [4.224013, 4.184331, 1.993071], [6.926142, 1.414292, 1.993071], [2.733292, 2.79215, 3.894631], [2.79638, 5.529245, 3.894631], [8.360937, -2.772407, 4.212654], [8.353775, 0.069378, 3.894631], [8.416863, 2.806473, 3.894631], [3.107089, 6.461373, 14.022003], [8.043066, -0.862749, 14.022003], [7.484735, 3.117183, 14.022003], [9.753866, 1.406382, 14.340026], [3.66542, 2.481441, 14.022003], [7.842003, 1.109005, 12.120443], [1.693665, 2.280378, 12.120443], [9.45649, 3.318245, 12.120443], [3.308152, 4.489618, 12.120443], [8.360937, -2.772407, 12.047982], [9.753866, 1.406382, 10.13794], [3.612547, 2.529863, 10.13794], [3.058666, 6.4085, 10.13794], [8.091489, -0.809877, 10.13794], [7.537608, 3.06876, 10.13794], [3.308152, 4.489618, 8.155438], [5.575078, 2.799312, 8.227898], [7.842003, 1.109005, 8.155438], [1.693665, 2.280378, 8.155438], [9.45649, 3.318245, 8.155438], [8.043066, -0.862749, 6.253878], [7.484735, 3.117183, 6.253878], [9.753866, 1.406382, 5.935855], [3.66542, 2.481441, 6.253878], [3.107089, 6.461373, 6.253878], [2.845144, 0.020614, 16.38125], [8.305011, 5.578009, 16.38125], [5.582239, -0.042474, 16.38125], [8.360937, -2.772407, 16.063227], [5.567916, 5.641097, 16.38125], [4.190058, 1.448247, 18.28281], [7.009873, -1.387388, 18.28281], [4.140283, 6.986011, 18.28281], [6.960097, 4.150376, 18.28281], [4.182148, -1.379477, 18.35527], [5.575078, 2.799312, 0.010568], [5.57493, 5.569745, 0.010568], [2.773793, 0.0136, 0.010568], [8.376362, 5.585024, 0.010568], [5.575225, 0.028878, 0.010568], [6.960097, 4.150376, 1.993071], [4.182148, -1.379477, 1.92061], [4.190058, 1.448247, 1.993071], [7.009873, -1.387388, 1.993071], [4.140283, 6.986011, 1.993071], [8.305011, 5.578009, 3.894631], [5.582239, -0.042474, 3.894631], [5.575078, 2.799312, 4.212654], [5.567916, 5.641097, 3.894631], [2.845144, 0.020614, 3.894631], [5.892948, 0.889654, 14.022003], [5.257207, 4.708969, 14.022003], [1.913017, 0.331323, 14.022003], [4.182148, -1.379477, 14.340026], [9.237138, 5.2673, 14.022003], [5.056144, 6.680724, 12.120443], [7.265384, 5.066238, 12.120443], [3.884771, 0.532386, 12.120443], [6.094011, -1.0821, 12.120443], [5.575078, 2.799312, 12.047982], [4.182148, -1.379477, 10.13794], [9.184266, 5.315723, 10.13794], [5.844526, 0.836781, 10.13794], [5.305629, 4.761842, 10.13794], [1.965889, 0.282901, 10.13794], [6.094011, -1.0821, 8.155438], [8.360937, -2.772407, 8.227898], [5.056144, 6.680724, 8.155438], [7.265384, 5.066238, 8.155438], [3.884771, 0.532386, 8.155438], [5.257207, 4.708969, 6.253878], [1.913017, 0.331323, 6.253878], [4.182148, -1.379477, 5.935855], [9.237138, 5.2673, 6.253878], [5.892948, 0.889654, 6.253878]]}, "relaxed_by_dft_angstrom": {"symbols": ["Pt", "Pt", "Pt", "Pt", "Pt", "Pt", "Pt", "Pt", "Pt", "Pt", "Pt", "Pt", "Pt", "Pt", "Pt", "Pt", "Pt", "Pt", "Pt", "Pt", "Pt", "Pt", "Pt", "Pt", "Pt", "Pt", "Pt", "Pt", "Pt", "Pt", "Pt", "Pt", "Pt", "Pt", "Pt", "Pt", "Pt", "Pt", "Pt", "Pt", "Pt", "Pt", "Pt", "Pt", "Pt", "Pt", "Pt", "Pt", "Pt", "Pt", "Pt", "Pt", "Pt", "Pt", "Pt", "Pt", "Pt", "Pt", "Pt", "Pt", "Pt", "Pt", "Pt", "Pt", "Pt", "Pt", "Pt", "Pt", "Pt", "Pt", "Pt", "Pt", "Pt", "Pt", "Pt", "Pt", "Pt", "Pt", "Pt", "Pt", "Pt", "Pt", "Pt", "Pt", "Pt", "Pt", "Pt", "Pt", "Pt", "Pt", "Pt", "Pt", "Pt", "Pt", "Pt", "Pt", "Pt", "Pt", "Pt", "Pt"], "cell": [[8.357578, -2.785859, 0.0], [2.785859, 8.357578, 0.0], [0.0, 0.0, 20.254744]], "positions": [[8.420555, 2.809846, 16.383291], [2.7296, 2.788777, 16.383291], [2.799753, 5.525553, 16.383291], [5.575078, 2.799312, 16.02925], [8.350402, 0.07307, 16.383291], [9.752574, 4.247241, 18.284519], [4.237148, 4.193533, 18.284519], [6.913007, 1.40509, 18.284519], [1.397581, 1.351382, 18.284519], [1.396289, 4.192241, 18.360767], [8.360937, -2.772407, 0.010568], [8.372102, -0.00792, 0.010568], [8.339564, 2.788147, 0.010568], [2.810591, 2.810477, 0.010568], [2.778053, 5.606543, 0.010568], [1.397581, 1.351382, 1.991362], [9.753867, 1.406382, 1.915114], [9.752574, 4.247241, 1.991362], [4.237148, 4.193533, 1.991362], [6.913007, 1.40509, 1.991362], [2.7296, 2.788777, 3.892589], [2.799753, 5.525553, 3.892589], [8.360937, -2.772407, 4.246631], [8.350402, 0.07307, 3.892589], [8.420555, 2.809846, 3.892589], [3.112002, 6.462302, 14.019961], [8.038153, -0.863679, 14.019961], [7.483805, 3.122096, 14.019961], [9.753867, 1.406382, 14.374003], [3.66635, 2.476527, 14.019961], [7.84699, 1.093762, 12.118734], [1.708908, 2.285364, 12.118734], [9.441247, 3.313259, 12.118734], [3.303165, 4.504861, 12.118734], [8.360937, -2.772407, 12.042486], [9.753867, 1.406382, 10.13794], [3.614577, 2.542481, 10.13794], [3.046048, 6.41053, 10.13794], [8.104107, -0.811906, 10.13794], [7.535578, 3.056142, 10.13794], [3.303165, 4.504861, 8.157147], [5.575078, 2.799312, 8.233395], [7.84699, 1.093762, 8.157147], [1.708908, 2.285364, 8.157147], [9.441247, 3.313259, 8.157147], [8.038153, -0.863679, 6.255919], [7.483805, 3.122096, 6.255919], [9.753867, 1.406382, 5.901878], [3.66635, 2.476527, 6.255919], [3.112002, 6.462302, 6.255919], [2.848836, 0.023987, 16.383291], [8.301319, 5.574636, 16.383291], [5.585612, -0.046166, 16.383291], [8.360937, -2.772407, 16.02925], [5.564543, 5.644789, 16.383291], [4.180856, 1.461382, 18.284519], [7.023007, -1.378185, 18.284519], [4.127148, 6.976808, 18.284519], [6.969299, 4.137241, 18.284519], [4.182148, -1.379477, 18.360767], [5.575078, 2.799312, 0.010568], [5.586243, 5.563799, 0.010568], [2.767846, 0.002287, 0.010568], [8.382309, 5.596336, 0.010568], [5.563913, 0.034825, 0.010568], [6.969299, 4.137241, 1.991362], [4.182148, -1.379477, 1.915114], [4.180856, 1.461382, 1.991362], [7.023007, -1.378185, 1.991362], [4.127148, 6.976808, 1.991362], [8.301319, 5.574636, 3.892589], [5.585612, -0.046166, 3.892589], [5.575078, 2.799312, 4.246631], [5.564543, 5.644789, 3.892589], [2.848836, 0.023987, 3.892589], [5.897862, 0.890584, 14.019961], [5.252293, 4.70804, 14.019961], [1.912087, 0.336237, 14.019961], [4.182148, -1.379477, 14.374003], [9.238068, 5.262387, 14.019961], [5.06113, 6.665481, 12.118734], [7.280627, 5.071224, 12.118734], [3.869528, 0.5274, 12.118734], [6.089025, -1.066858, 12.118734], [5.575078, 2.799312, 12.042486], [4.182148, -1.379477, 10.13794], [9.186296, 5.328341, 10.13794], [5.831908, 0.838811, 10.13794], [5.318247, 4.759812, 10.13794], [1.963859, 0.270283, 10.13794], [6.089025, -1.066858, 8.157147], [8.360937, -2.772407, 8.233395], [5.06113, 6.665481, 8.157147], [7.280627, 5.071224, 8.157147], [3.869528, 0.5274, 8.157147], [5.252293, 4.70804, 6.255919], [1.912087, 0.336237, 6.255919], [4.182148, -1.379477, 5.901878], [9.238068, 5.262387, 6.255919], [5.897862, 0.890584, 6.255919]]}}, {"cell": "Σ5(100) twist boundary with one Mg", "site": "in place of one Pt, 0.1 Å from site 3, with like sites only 2.73 Å apart, 12 neighbours at 2.69–2.93 Å and the next at 3.85", "energy_from_the_grain_eV": -0.045, "k_mesh": [4, 4, 2], "energy_eV": -1243064.7380821917, "stress_GPa": [[2.518, -0.0431, -0.1409], [-0.0431, 2.4831, -0.0079], [-0.1409, -0.0079, -0.8354]], "total_site_moment_bohr_magnetons": 0.0, "start_made_by": "relaxation in the learned potential PET-OMat", "start_angstrom": {"symbols": ["Pt", "Pt", "Pt", "Pt", "Pt", "Pt", "Pt", "Pt", "Pt", "Pt", "Pt", "Pt", "Pt", "Pt", "Pt", "Pt", "Pt", "Pt", "Pt", "Pt", "Pt", "Pt", "Pt", "Pt", "Pt", "Pt", "Pt", "Pt", "Pt", "Pt", "Pt", "Pt", "Pt", "Pt", "Pt", "Pt", "Pt", "Pt", "Pt", "Pt", "Pt", "Pt", "Pt", "Pt", "Pt", "Pt", "Pt", "Pt", "Pt", "Pt", "Pt", "Pt", "Pt", "Pt", "Pt", "Pt", "Pt", "Pt", "Pt", "Pt", "Pt", "Pt", "Pt", "Pt", "Pt", "Pt", "Pt", "Pt", "Mg", "Pt", "Pt", "Pt", "Pt", "Pt", "Pt", "Pt", "Pt", "Pt", "Pt", "Pt", "Pt", "Pt", "Pt", "Pt", "Pt", "Pt", "Pt", "Pt", "Pt", "Pt", "Pt", "Pt", "Pt", "Pt", "Pt", "Pt", "Pt", "Pt", "Pt", "Pt"], "cell": [[8.357578, -2.785859, 0.0], [2.785859, 8.357578, 0.0], [0.0, 0.0, 20.254744]], "positions": [[8.404499, 2.809279, 16.393451], [2.70889, 2.79559, 16.378387], [2.779889, 5.538447, 16.382898], [5.563823, 2.798651, 16.030401], [8.332371, 0.076937, 16.394555], [9.731374, 4.257673, 18.302783], [4.215424, 4.196791, 18.288867], [6.895587, 1.394339, 18.304248], [1.369313, 1.354524, 18.303041], [1.394922, 4.211298, 18.359046], [8.316951, -2.760752, 0.036247], [8.339456, -0.020346, 0.025564], [8.316748, 2.78848, 0.021579], [2.780538, 2.808573, 0.019959], [2.74906, 5.618026, 0.024445], [1.334295, 1.351311, 2.00009], [9.727468, 1.380907, 1.919815], [9.709386, 4.268007, 1.999835], [4.212664, 4.197238, 1.99559], [6.902157, 1.386918, 1.989717], [2.700943, 2.787204, 3.89613], [2.770332, 5.530036, 3.894183], [8.34498, -2.763351, 4.242785], [8.320513, 0.074687, 3.886778], [8.405427, 2.798912, 3.881719], [3.135436, 6.467179, 14.026479], [8.05569, -0.862282, 14.025801], [7.4982, 3.12634, 14.021368], [9.760143, 1.409474, 14.382745], [3.68295, 2.478566, 14.025615], [7.86739, 1.094683, 12.122812], [1.731067, 2.286743, 12.123444], [9.463746, 3.31393, 12.126849], [3.324312, 4.506797, 12.124449], [8.379359, -2.770981, 12.048192], [9.780405, 1.406644, 10.14394], [3.642709, 2.542636, 10.142397], [3.070512, 6.413692, 10.14567], [8.129236, -0.811076, 10.141755], [7.561813, 3.057802, 10.141498], [3.337734, 4.504528, 8.168344], [5.602969, 2.800583, 8.232237], [7.880242, 1.095259, 8.162145], [1.742722, 2.284049, 8.160414], [9.47036, 3.319686, 8.163008], [8.077515, -0.857741, 6.255075], [7.51252, 3.130933, 6.258408], [9.793531, 1.426475, 5.938718], [3.695587, 2.480854, 6.24516], [3.13859, 6.459063, 6.262207], [2.832769, 0.027624, 16.396194], [8.289612, 5.574915, 16.389151], [5.567232, -0.04077, 16.392003], [8.357481, -2.768796, 16.038353], [5.547074, 5.651714, 16.380514], [4.149273, 1.475394, 18.28204], [7.001242, -1.377811, 18.296725], [4.119475, 6.969607, 18.287227], [6.935136, 4.124906, 18.274717], [4.171294, -1.374227, 18.374105], [5.556195, 2.797504, 0.019274], [5.567669, 5.570362, 0.017343], [2.73967, 0.009572, 0.028898], [8.357354, 5.607813, 0.022351], [5.553046, 0.028913, 0.032321], [6.948885, 4.167232, 1.995816], [4.169599, -1.363954, 1.92047], [4.17765, 1.469827, 1.993854], [6.967922, -1.393301, 2.027678], [4.076255, 6.984804, 1.993411], [8.276299, 5.578076, 3.900022], [5.535974, -0.021028, 3.88424], [5.579648, 2.805819, 4.242721], [5.532972, 5.665019, 3.887936], [2.808175, 0.033092, 3.871843], [5.915734, 0.889525, 14.028045], [5.27405, 4.709044, 14.018295], [1.93001, 0.340811, 14.021872], [4.19291, -1.37799, 14.376555], [9.252982, 5.266043, 14.029539], [5.083506, 6.669461, 12.120403], [7.3041, 5.073322, 12.11873], [3.893394, 0.53005, 12.121144], [6.110291, -1.064421, 12.123411], [5.596041, 2.79912, 12.045383], [4.209353, -1.375331, 10.13867], [9.21116, 5.330881, 10.140334], [5.859534, 0.84029, 10.138042], [5.344486, 4.762387, 10.140935], [1.989883, 0.273077, 10.140809], [6.117393, -1.062973, 8.153211], [8.385637, -2.768704, 8.236089], [5.088413, 6.670679, 8.162186], [7.308724, 5.076514, 8.158083], [3.90268, 0.530805, 8.152639], [5.28351, 4.715426, 6.258052], [1.937288, 0.333535, 6.26154], [4.20253, -1.367397, 5.892504], [9.264372, 5.272006, 6.253507], [5.942848, 0.89504, 6.254514]]}, "relaxed_by_dft_angstrom": {"symbols": ["Pt", "Pt", "Pt", "Pt", "Pt", "Pt", "Pt", "Pt", "Pt", "Pt", "Pt", "Pt", "Pt", "Pt", "Pt", "Pt", "Pt", "Pt", "Pt", "Pt", "Pt", "Pt", "Pt", "Pt", "Pt", "Pt", "Pt", "Pt", "Pt", "Pt", "Pt", "Pt", "Pt", "Pt", "Pt", "Pt", "Pt", "Pt", "Pt", "Pt", "Pt", "Pt", "Pt", "Pt", "Pt", "Pt", "Pt", "Pt", "Pt", "Pt", "Pt", "Pt", "Pt", "Pt", "Pt", "Pt", "Pt", "Pt", "Pt", "Pt", "Pt", "Pt", "Pt", "Pt", "Pt", "Pt", "Pt", "Pt", "Mg", "Pt", "Pt", "Pt", "Pt", "Pt", "Pt", "Pt", "Pt", "Pt", "Pt", "Pt", "Pt", "Pt", "Pt", "Pt", "Pt", "Pt", "Pt", "Pt", "Pt", "Pt", "Pt", "Pt", "Pt", "Pt", "Pt", "Pt", "Pt", "Pt", "Pt", "Pt"], "cell": [[8.357578, -2.785859, 0.0], [2.785859, 8.357578, 0.0], [0.0, 0.0, 20.254744]], "positions": [[8.40869, 2.810418, 16.389551], [2.709825, 2.796323, 16.378165], [2.782555, 5.540629, 16.37833], [5.565698, 2.798268, 16.031987], [8.332334, 0.076759, 16.394799], [9.736166, 4.254092, 18.300188], [4.217109, 4.194447, 18.284671], [6.905681, 1.394281, 18.308003], [1.3668, 1.360779, 18.30595], [1.399738, 4.212524, 18.356933], [8.313064, -2.758407, 0.041555], [8.337549, -0.021301, 0.033537], [8.324876, 2.789184, 0.020793], [2.784687, 2.805437, 0.019892], [2.755433, 5.616622, 0.021005], [1.328993, 1.354354, 2.004067], [9.739449, 1.379676, 1.921868], [9.718426, 4.257556, 2.002595], [4.216239, 4.195313, 1.99297], [6.919119, 1.380561, 1.988233], [2.711741, 2.786656, 3.897855], [2.782202, 5.53075, 3.891987], [8.346141, -2.762082, 4.239242], [8.328855, 0.06951, 3.885863], [8.408685, 2.794402, 3.878998], [3.128874, 6.469645, 14.024376], [8.053663, -0.860205, 14.026234], [7.491881, 3.123757, 14.022714], [9.753246, 1.41151, 14.374644], [3.67715, 2.480551, 14.023595], [7.863029, 1.095119, 12.122726], [1.726113, 2.285243, 12.123351], [9.460134, 3.315195, 12.127222], [3.322799, 4.505662, 12.123464], [8.374768, -2.770575, 12.048376], [9.779163, 1.40735, 10.145196], [3.640013, 2.538897, 10.140864], [3.06699, 6.414971, 10.145919], [8.124634, -0.8099, 10.142405], [7.558397, 3.057922, 10.140393], [3.334809, 4.503178, 8.171075], [5.601035, 2.798052, 8.230151], [7.87952, 1.101361, 8.16234], [1.736554, 2.283076, 8.161139], [9.469171, 3.323916, 8.162488], [8.080683, -0.849161, 6.256388], [7.512331, 3.131628, 6.253417], [9.798074, 1.432367, 5.940673], [3.693173, 2.480234, 6.24931], [3.126954, 6.461312, 6.259837], [2.82834, 0.028194, 16.398118], [8.29447, 5.579166, 16.391401], [5.567037, -0.036212, 16.397885], [8.357568, -2.764208, 16.041959], [5.551379, 5.649393, 16.379511], [4.156355, 1.474157, 18.28407], [6.996193, -1.381407, 18.300454], [4.122012, 6.97243, 18.287057], [6.936411, 4.127308, 18.273271], [4.17013, -1.370658, 18.374992], [5.562837, 2.795805, 0.020811], [5.569375, 5.569896, 0.015422], [2.740321, 0.013752, 0.029129], [8.359161, 5.604601, 0.028951], [5.563733, 0.022526, 0.040412], [6.95355, 4.170191, 1.9935], [4.168132, -1.360493, 1.92032], [4.187399, 1.470636, 1.996824], [6.961422, -1.407761, 2.041161], [4.086761, 6.983969, 1.993372], [8.288586, 5.580241, 3.898594], [5.541155, -0.024224, 3.878323], [5.588465, 2.802472, 4.235151], [5.543543, 5.652357, 3.889995], [2.814735, 0.028783, 3.87042], [5.909848, 0.886961, 14.030173], [5.271027, 4.711396, 14.017067], [1.926916, 0.339928, 14.024332], [4.188811, -1.376492, 14.378676], [9.244309, 5.26932, 14.027957], [5.079484, 6.672776, 12.120407], [7.295946, 5.071879, 12.11642], [3.891817, 0.529913, 12.122241], [6.106049, -1.067365, 12.123672], [5.593909, 2.797622, 12.045376], [4.204432, -1.373744, 10.136703], [9.205015, 5.331019, 10.13931], [5.857404, 0.837871, 10.137214], [5.339149, 4.762173, 10.139142], [1.985952, 0.274167, 10.140572], [6.116228, -1.06289, 8.151346], [8.382443, -2.7671, 8.235994], [5.081031, 6.674852, 8.158981], [7.299383, 5.07587, 8.157525], [3.90092, 0.52925, 8.148246], [5.277612, 4.713975, 6.259356], [1.92943, 0.335669, 6.254332], [4.191858, -1.363859, 5.896316], [9.254655, 5.280487, 6.257168], [5.94457, 0.894271, 6.247584]]}}, {"cell": "Σ5(100) twist boundary with one Mg", "site": "in place of one Pt, 0.0 Å from site 4, 12 neighbours at 2.74–2.75 Å and the next at 3.94", "energy_from_the_grain_eV": 0.004, "k_mesh": [4, 4, 2], "energy_eV": -1243064.6894744367, "stress_GPa": [[2.5424, -0.0, -0.0], [-0.0, 2.5424, -0.0], [-0.0, -0.0, -0.9832]], "total_site_moment_bohr_magnetons": 0.0, "start_made_by": "relaxation in the learned potential PET-OMat", "start_angstrom": {"symbols": ["Pt", "Pt", "Pt", "Pt", "Pt", "Pt", "Pt", "Pt", "Pt", "Pt", "Mg", "Pt", "Pt", "Pt", "Pt", "Pt", "Pt", "Pt", "Pt", "Pt", "Pt", "Pt", "Pt", "Pt", "Pt", "Pt", "Pt", "Pt", "Pt", "Pt", "Pt", "Pt", "Pt", "Pt", "Pt", "Pt", "Pt", "Pt", "Pt", "Pt", "Pt", "Pt", "Pt", "Pt", "Pt", "Pt", "Pt", "Pt", "Pt", "Pt", "Pt", "Pt", "Pt", "Pt", "Pt", "Pt", "Pt", "Pt", "Pt", "Pt", "Pt", "Pt", "Pt", "Pt", "Pt", "Pt", "Pt", "Pt", "Pt", "Pt", "Pt", "Pt", "Pt", "Pt", "Pt", "Pt", "Pt", "Pt", "Pt", "Pt", "Pt", "Pt", "Pt", "Pt", "Pt", "Pt", "Pt", "Pt", "Pt", "Pt", "Pt", "Pt", "Pt", "Pt", "Pt", "Pt", "Pt", "Pt", "Pt", "Pt"], "cell": [[8.357578, -2.785859, 0.0], [2.785859, 8.357578, 0.0], [0.0, 0.0, 20.254744]], "positions": [[8.402477, 2.78842, 16.380513], [2.749112, 2.817141, 16.380513], [2.799512, 5.547378, 16.402804], [5.575795, 2.80278, 16.027885], [8.352077, 0.058183, 16.402804], [9.759749, 4.263863, 18.300759], [4.234646, 4.206012, 18.293695], [6.916944, 1.399548, 18.293695], [1.39184, 1.341697, 18.300759], [1.397006, 4.19571, 18.376522], [8.361654, -2.768938, 0.01531], [8.387952, -0.024131, 0.01531], [8.34223, 2.81831, 0.01531], [2.809359, 2.78725, 0.01531], [2.763637, 5.629692, 0.01531], [1.39184, 1.341697, 1.984606], [9.754584, 1.409851, 1.908843], [9.759749, 4.263863, 1.984606], [4.234646, 4.206012, 1.99167], [6.916944, 1.399548, 1.99167], [2.749112, 2.817141, 3.904852], [2.799512, 5.547378, 3.882561], [8.361654, -2.768938, 4.234833], [8.352077, 0.058183, 3.882561], [8.402477, 2.78842, 3.904852], [3.109097, 6.463702, 14.027923], [8.042493, -0.858142, 14.027923], [7.48396, 3.13078, 14.016922], [9.754584, 1.409851, 14.387315], [3.667629, 2.474781, 14.016922], [7.849606, 1.096633, 12.12121], [1.708512, 2.287229, 12.125244], [9.443077, 3.318331, 12.125244], [3.301983, 4.508928, 12.12121], [8.361654, -2.768938, 12.05022], [9.754584, 1.409851, 10.142682], [3.61251, 2.545377, 10.142682], [3.044482, 6.41559, 10.142682], [8.107107, -0.810028, 10.142682], [7.539079, 3.060184, 10.142682], [3.301983, 4.508928, 8.164155], [5.575795, 2.80278, 8.244068], [7.849606, 1.096633, 8.164155], [1.708512, 2.287229, 8.160121], [9.443077, 3.318331, 8.160121], [8.042493, -0.858142, 6.257442], [7.48396, 3.13078, 6.268443], [9.754584, 1.409851, 5.89805], [3.667629, 2.474781, 6.268443], [3.109097, 6.463702, 6.257442], [2.831197, 0.026498, 16.402804], [8.320392, 5.579062, 16.402804], [5.561434, -0.023902, 16.380513], [8.361654, -2.768938, 16.050532], [5.590155, 5.629462, 16.380513], [4.172563, 1.461631, 18.293695], [7.036878, -1.381174, 18.300759], [4.114711, 6.986734, 18.300759], [6.979027, 4.143929, 18.293695], [4.182865, -1.376009, 18.376522], [5.575795, 2.80278, 0.01531], [5.560265, 5.569217, 0.01531], [2.748883, -0.009377, 0.01531], [8.402706, 5.614938, 0.01531], [5.591326, 0.036344, 0.01531], [6.979027, 4.143929, 1.99167], [4.182865, -1.376009, 1.908843], [4.172563, 1.461631, 1.99167], [7.036878, -1.381174, 1.984606], [4.114711, 6.986734, 1.984606], [8.320392, 5.579062, 3.882561], [5.561434, -0.023902, 3.904852], [5.575795, 2.80278, 4.25748], [5.590155, 5.629462, 3.904852], [2.831197, 0.026498, 3.882561], [5.903794, 0.894614, 14.016922], [5.247795, 4.710947, 14.016922], [1.914873, 0.336083, 14.027923], [4.182865, -1.376009, 14.387315], [9.236716, 5.269478, 14.027923], [5.060243, 6.670062, 12.125244], [7.281942, 5.076592, 12.12121], [3.869647, 0.52897, 12.12121], [6.091346, -1.064502, 12.125244], [5.575795, 2.80278, 12.041297], [4.182865, -1.376009, 10.142682], [9.188604, 5.334092, 10.142682], [5.833198, 0.839495, 10.142682], [5.318391, 4.766064, 10.142682], [1.962985, 0.271469, 10.142682], [6.091346, -1.064502, 8.160121], [8.361654, -2.768938, 8.235145], [5.060243, 6.670062, 8.160121], [7.281942, 5.076592, 8.164155], [3.869647, 0.52897, 8.164155], [5.247795, 4.710947, 6.268443], [1.914873, 0.336083, 6.257442], [4.182865, -1.376009, 5.89805], [9.236716, 5.269478, 6.257442], [5.903794, 0.894614, 6.268443]]}, "relaxed_by_dft_angstrom": {"symbols": ["Pt", "Pt", "Pt", "Pt", "Pt", "Pt", "Pt", "Pt", "Pt", "Pt", "Mg", "Pt", "Pt", "Pt", "Pt", "Pt", "Pt", "Pt", "Pt", "Pt", "Pt", "Pt", "Pt", "Pt", "Pt", "Pt", "Pt", "Pt", "Pt", "Pt", "Pt", "Pt", "Pt", "Pt", "Pt", "Pt", "Pt", "Pt", "Pt", "Pt", "Pt", "Pt", "Pt", "Pt", "Pt", "Pt", "Pt", "Pt", "Pt", "Pt", "Pt", "Pt", "Pt", "Pt", "Pt", "Pt", "Pt", "Pt", "Pt", "Pt", "Pt", "Pt", "Pt", "Pt", "Pt", "Pt", "Pt", "Pt", "Pt", "Pt", "Pt", "Pt", "Pt", "Pt", "Pt", "Pt", "Pt", "Pt", "Pt", "Pt", "Pt", "Pt", "Pt", "Pt", "Pt", "Pt", "Pt", "Pt", "Pt", "Pt", "Pt", "Pt", "Pt", "Pt", "Pt", "Pt", "Pt", "Pt", "Pt", "Pt"], "cell": [[8.357578, -2.785859, 0.0], [2.785859, 8.357578, 0.0], [0.0, 0.0, 20.254744]], "positions": [[8.392428, 2.787339, 16.385588], [2.759161, 2.818221, 16.385588], [2.796562, 5.548242, 16.405921], [5.575795, 2.80278, 16.026174], [8.355027, 0.057319, 16.405921], [9.761722, 4.26506, 18.304199], [4.228111, 4.202847, 18.298123], [6.923478, 1.402714, 18.298123], [1.389867, 1.340501, 18.304199], [1.397006, 4.19571, 18.379706], [8.361654, -2.768938, 0.01531], [8.397635, -0.03246, 0.01531], [8.338833, 2.824286, 0.01531], [2.812756, 2.781275, 0.01531], [2.753954, 5.63802, 0.01531], [1.389867, 1.340501, 1.981165], [9.754584, 1.409851, 1.905659], [9.761722, 4.26506, 1.981165], [4.228111, 4.202847, 1.987241], [6.923478, 1.402714, 1.987241], [2.759161, 2.818221, 3.899777], [2.796562, 5.548242, 3.879443], [8.361654, -2.768938, 4.233126], [8.355027, 0.057319, 3.879443], [8.392428, 2.787339, 3.899777], [3.10319, 6.461642, 14.029651], [8.048399, -0.856082, 14.029651], [7.486962, 3.133586, 14.017094], [9.754584, 1.409851, 14.388068], [3.664628, 2.471975, 14.017094], [7.851735, 1.098788, 12.122147], [1.707973, 2.284101, 12.125226], [9.443616, 3.321459, 12.125226], [3.299854, 4.506772, 12.122147], [8.361654, -2.768938, 12.049108], [9.754584, 1.409851, 10.142682], [3.613305, 2.544603, 10.142682], [3.044189, 6.414527, 10.142682], [8.1074, -0.808967, 10.142682], [7.538284, 3.060957, 10.142682], [3.299854, 4.506772, 8.163218], [5.575795, 2.80278, 8.241395], [7.851735, 1.098788, 8.163218], [1.707973, 2.284101, 8.160139], [9.443616, 3.321459, 8.160139], [8.048399, -0.856082, 6.255714], [7.486962, 3.133586, 6.268271], [9.754584, 1.409851, 5.897297], [3.664628, 2.471975, 6.268271], [3.10319, 6.461642, 6.255714], [2.830333, 0.023548, 16.405921], [8.321256, 5.582013, 16.405921], [5.560354, -0.013853, 16.385588], [8.361654, -2.768938, 16.052238], [5.591236, 5.619414, 16.385588], [4.175728, 1.455097, 18.298123], [7.038074, -1.383147, 18.304199], [4.113515, 6.988708, 18.304199], [6.975861, 4.150464, 18.298123], [4.182865, -1.376009, 18.379706], [5.575795, 2.80278, 0.01531], [5.554289, 5.565819, 0.01531], [2.740555, -0.019061, 0.01531], [8.411035, 5.624621, 0.01531], [5.5973, 0.039742, 0.01531], [6.975861, 4.150464, 1.987241], [4.182865, -1.376009, 1.905659], [4.175728, 1.455097, 1.987241], [7.038074, -1.383147, 1.981165], [4.113515, 6.988708, 1.981165], [8.321256, 5.582013, 3.879443], [5.560354, -0.013853, 3.899777], [5.575795, 2.80278, 4.259191], [5.591236, 5.619414, 3.899777], [2.830333, 0.023548, 3.879443], [5.9066, 0.891613, 14.017094], [5.244989, 4.713947, 14.017094], [1.916932, 0.330176, 14.029651], [4.182865, -1.376009, 14.388068], [9.234657, 5.275385, 14.029651], [5.057116, 6.670602, 12.125226], [7.279787, 5.078721, 12.122147], [3.871803, 0.52684, 12.122147], [6.094473, -1.065041, 12.125226], [5.575795, 2.80278, 12.04397], [4.182865, -1.376009, 10.142682], [9.187542, 5.334385, 10.142682], [5.833972, 0.84029, 10.142682], [5.317618, 4.76527, 10.142682], [1.964047, 0.271175, 10.142682], [6.094473, -1.065041, 8.160139], [8.361654, -2.768938, 8.236257], [5.057116, 6.670602, 8.160139], [7.279787, 5.078721, 8.163218], [3.871803, 0.52684, 8.163218], [5.244989, 4.713947, 6.268271], [1.916932, 0.330176, 6.255714], [4.182865, -1.376009, 5.897297], [9.234657, 5.275385, 6.255714], [5.9066, 0.891613, 6.268271]]}}, {"cell": "Σ5(100) twist boundary with one Mg", "site": "in place of one Pt, 0.1 Å from site 2, 12 neighbours at 2.85–2.88 Å and the next at 3.86", "energy_from_the_grain_eV": 0.178, "k_mesh": [4, 4, 2], "energy_eV": -1243064.514883765, "stress_GPa": [[2.2469, -0.0, -0.0], [-0.0, 2.2469, 0.0], [-0.0, 0.0, -1.1781]], "total_site_moment_bohr_magnetons": 0.0, "start_made_by": "relaxation in the learned potential PET-OMat", "start_angstrom": {"symbols": ["Pt", "Pt", "Pt", "Pt", "Pt", "Pt", "Pt", "Pt", "Pt", "Pt", "Pt", "Pt", "Pt", "Pt", "Pt", "Pt", "Pt", "Pt", "Pt", "Pt", "Pt", "Pt", "Pt", "Pt", "Pt", "Pt", "Pt", "Pt", "Pt", "Pt", "Pt", "Pt", "Pt", "Pt", "Pt", "Pt", "Pt", "Pt", "Pt", "Pt", "Pt", "Pt", "Pt", "Pt", "Pt", "Pt", "Pt", "Pt", "Pt", "Pt", "Pt", "Pt", "Pt", "Pt", "Pt", "Pt", "Pt", "Pt", "Pt", "Pt", "Pt", "Pt", "Pt", "Pt", "Pt", "Pt", "Pt", "Pt", "Pt", "Pt", "Pt", "Pt", "Mg", "Pt", "Pt", "Pt", "Pt", "Pt", "Pt", "Pt", "Pt", "Pt", "Pt", "Pt", "Pt", "Pt", "Pt", "Pt", "Pt", "Pt", "Pt", "Pt", "Pt", "Pt", "Pt", "Pt", "Pt", "Pt", "Pt", "Pt"], "cell": [[8.357578, -2.785859, 0.0], [2.785859, 8.357578, 0.0], [0.0, 0.0, 20.254744]], "positions": [[8.416669, 2.813956, 16.387607], [2.73492, 2.791605, 16.387607], [2.797604, 5.527954, 16.388425], [5.575795, 2.80278, 16.037532], [8.353985, 0.077607, 16.388425], [9.747191, 4.255994, 18.28253], [4.236774, 4.194787, 18.293462], [6.914815, 1.410774, 18.293462], [1.404398, 1.349566, 18.28253], [1.397006, 4.19571, 18.36424], [8.361654, -2.768938, 0.014006], [8.383416, -0.014541, 0.005266], [8.337204, 2.79098, 0.018546], [2.814385, 2.814581, 0.018546], [2.768173, 5.620101, 0.005266], [1.393048, 1.359996, 1.998498], [9.754584, 1.409851, 1.922062], [9.758542, 4.245563, 1.998498], [4.242749, 4.200687, 1.998653], [6.908841, 1.404874, 1.998653], [2.705048, 2.800096, 3.894615], [2.851489, 5.517174, 3.908545], [8.361654, -2.768938, 4.261023], [8.3001, 0.088387, 3.908545], [8.446541, 2.805465, 3.894615], [3.112642, 6.464693, 14.025225], [8.038947, -0.859133, 14.025225], [7.483629, 3.126205, 14.024482], [9.754584, 1.409851, 14.380191], [3.66796, 2.479356, 14.024482], [7.846021, 1.097941, 12.126328], [1.70685, 2.290589, 12.122964], [9.444739, 3.314971, 12.122964], [3.305568, 4.50762, 12.126328], [8.361654, -2.768938, 12.052102], [9.754584, 1.409851, 10.142171], [3.613044, 2.551457, 10.144093], [3.059964, 6.413718, 10.148868], [8.091625, -0.808156, 10.148868], [7.538545, 3.054104, 10.144093], [3.31755, 4.505188, 8.156666], [5.575795, 2.80278, 8.242236], [7.83404, 1.100373, 8.156666], [1.690167, 2.296703, 8.172633], [9.461422, 3.308856, 8.172633], [8.022663, -0.858696, 6.271167], [7.460929, 3.110635, 6.245811], [9.754584, 1.409851, 5.905909], [3.690661, 2.494926, 6.245811], [3.128927, 6.464255, 6.271167], [2.850621, 0.02459, 16.388425], [8.300968, 5.58097, 16.388425], [5.58697, -0.038094, 16.387607], [8.361654, -2.768938, 16.028094], [5.564619, 5.643654, 16.387607], [4.183788, 1.46376, 18.293462], [7.029009, -1.368616, 18.28253], [4.12258, 6.974176, 18.28253], [6.967801, 4.141801, 18.293462], [4.182865, -1.376009, 18.36424], [5.575795, 2.80278, 0.027965], [5.587595, 5.564191, 0.018546], [2.758474, -0.004842, 0.005266], [8.393116, 5.610402, 0.005266], [5.563995, 0.04137, 0.018546], [6.973701, 4.135826, 1.998653], [4.182865, -1.376009, 1.922062], [4.177888, 1.469734, 1.998653], [7.018579, -1.379967, 1.998498], [4.133011, 6.985526, 1.998498], [8.290188, 5.527085, 3.908545], [5.578479, -0.067966, 3.894615], [5.575795, 2.80278, 4.156074], [5.57311, 5.673526, 3.894615], [2.861401, 0.078475, 3.908545], [5.899219, 0.894946, 14.024482], [5.25237, 4.710616, 14.024482], [1.913882, 0.339629, 14.025225], [4.182865, -1.376009, 14.380191], [9.237707, 5.265933, 14.025225], [5.063603, 6.671724, 12.122964], [7.280634, 5.073007, 12.126328], [3.870955, 0.532555, 12.126328], [6.087986, -1.066165, 12.122964], [5.575795, 2.80278, 12.046545], [4.182865, -1.376009, 10.142171], [9.186732, 5.31861, 10.148868], [5.827118, 0.840029, 10.144093], [5.324471, 4.765531, 10.144093], [1.964857, 0.286951, 10.148868], [6.081872, -1.082847, 8.172633], [8.361654, -2.768938, 8.242273], [5.069718, 6.688406, 8.172633], [7.278202, 5.061025, 8.156666], [3.873387, 0.544536, 8.156666], [5.26794, 4.687915, 6.245811], [1.91432, 0.355913, 6.271167], [4.182865, -1.376009, 5.905909], [9.23727, 5.249648, 6.271167], [5.883649, 0.917646, 6.245811]]}, "relaxed_by_dft_angstrom": {"symbols": ["Pt", "Pt", "Pt", "Pt", "Pt", "Pt", "Pt", "Pt", "Pt", "Pt", "Pt", "Pt", "Pt", "Pt", "Pt", "Pt", "Pt", "Pt", "Pt", "Pt", "Pt", "Pt", "Pt", "Pt", "Pt", "Pt", "Pt", "Pt", "Pt", "Pt", "Pt", "Pt", "Pt", "Pt", "Pt", "Pt", "Pt", "Pt", "Pt", "Pt", "Pt", "Pt", "Pt", "Pt", "Pt", "Pt", "Pt", "Pt", "Pt", "Pt", "Pt", "Pt", "Pt", "Pt", "Pt", "Pt", "Pt", "Pt", "Pt", "Pt", "Pt", "Pt", "Pt", "Pt", "Pt", "Pt", "Pt", "Pt", "Pt", "Pt", "Pt", "Pt", "Mg", "Pt", "Pt", "Pt", "Pt", "Pt", "Pt", "Pt", "Pt", "Pt", "Pt", "Pt", "Pt", "Pt", "Pt", "Pt", "Pt", "Pt", "Pt", "Pt", "Pt", "Pt", "Pt", "Pt", "Pt", "Pt", "Pt", "Pt"], "cell": [[8.357578, -2.785859, 0.0], [2.785859, 8.357578, 0.0], [0.0, 0.0, 20.254744]], "positions": [[8.415526, 2.813467, 16.388933], [2.736064, 2.792093, 16.388933], [2.795508, 5.529149, 16.387865], [5.575795, 2.80278, 16.041517], [8.356082, 0.076412, 16.387865], [9.749181, 4.253467, 18.281895], [4.234324, 4.192624, 18.29403], [6.917265, 1.412936, 18.29403], [1.402408, 1.352094, 18.281895], [1.397006, 4.19571, 18.36486], [8.361654, -2.768938, 0.010028], [8.379745, -0.012238, 0.00689], [8.338596, 2.793484, 0.019246], [2.812993, 2.812076, 0.019246], [2.771844, 5.617798, 0.00689], [1.389163, 1.361629, 1.999145], [9.754584, 1.409851, 1.922598], [9.762426, 4.243931, 1.999145], [4.2371, 4.196873, 2.000338], [6.91449, 1.408687, 2.000338], [2.716061, 2.798387, 3.895132], [2.844741, 5.519386, 3.909072], [8.361654, -2.768938, 4.261438], [8.306849, 0.086175, 3.909072], [8.435528, 2.807174, 3.895132], [3.114774, 6.46335, 14.025372], [8.036815, -0.85779, 14.025372], [7.485082, 3.120338, 14.025838], [9.754584, 1.409851, 14.375824], [3.666507, 2.485223, 14.025838], [7.841495, 1.100207, 12.125767], [1.702336, 2.291613, 12.123292], [9.449253, 3.313947, 12.123292], [3.310094, 4.505354, 12.125767], [8.361654, -2.768938, 12.053467], [9.754584, 1.409851, 10.144197], [3.614221, 2.553368, 10.141937], [3.06512, 6.413179, 10.149915], [8.086469, -0.807619, 10.149915], [7.537369, 3.052193, 10.141937], [3.31697, 4.502452, 8.154457], [5.575795, 2.80278, 8.234719], [7.834619, 1.103109, 8.154457], [1.687552, 2.295637, 8.175456], [9.464038, 3.309924, 8.175456], [8.02667, -0.857424, 6.271197], [7.456958, 3.111837, 6.245183], [9.754584, 1.409851, 5.90687], [3.694631, 2.493723, 6.245183], [3.12492, 6.462985, 6.271197], [2.849426, 0.022493, 16.387865], [8.302163, 5.583067, 16.387865], [5.586482, -0.036951, 16.388933], [8.361654, -2.768938, 16.030804], [5.565108, 5.642511, 16.388933], [4.18595, 1.46131, 18.29403], [7.026481, -1.370607, 18.281895], [4.125108, 6.976167, 18.281895], [6.965639, 4.144251, 18.29403], [4.182865, -1.376009, 18.36486], [5.575795, 2.80278, 0.027188], [5.58509, 5.565582, 0.019246], [2.760777, -0.001171, 0.00689], [8.390813, 5.606731, 0.00689], [5.566499, 0.039979, 0.019246], [6.969888, 4.141475, 2.000338], [4.182865, -1.376009, 1.922598], [4.181701, 1.464085, 2.000338], [7.016946, -1.383851, 1.999145], [4.134643, 6.989411, 1.999145], [8.2924, 5.533834, 3.909072], [5.580188, -0.056954, 3.895132], [5.575795, 2.80278, 4.132941], [5.571401, 5.662514, 3.895132], [2.859189, 0.071726, 3.909072], [5.893352, 0.893493, 14.025838], [5.258237, 4.712068, 14.025838], [1.915225, 0.34176, 14.025372], [4.182865, -1.376009, 14.375824], [9.236365, 5.263801, 14.025372], [5.064628, 6.676239, 12.123292], [7.278368, 5.068481, 12.125767], [3.873221, 0.53708, 12.125767], [6.086962, -1.070678, 12.123292], [5.575795, 2.80278, 12.047482], [4.182865, -1.376009, 10.144197], [9.186194, 5.313454, 10.149915], [5.825207, 0.841206, 10.141937], [5.326382, 4.764354, 10.141937], [1.965396, 0.292106, 10.149915], [6.082938, -1.085463, 8.175456], [8.361654, -2.768938, 8.242412], [5.068651, 6.691023, 8.175456], [7.275466, 5.061605, 8.154457], [3.876123, 0.543956, 8.154457], [5.266738, 4.683944, 6.245183], [1.91559, 0.351905, 6.271197], [4.182865, -1.376009, 5.90687], [9.235999, 5.253655, 6.271197], [5.884851, 0.921616, 6.245183]]}}], "run_times": ["r²SCAN equation of state in the DFT code (1 atoms): 10 s on 16 vCPUs (Intel Xeon).", "vibrations with the learned potential PET-OMat (108 atoms): 93 s on 16 vCPUs (AMD EPYC).", "search for sites, and vibrations, with the learned potential PET-OMat, 4 runs (88 to 108 atoms): 87 to 176 s each on 16 vCPUs (AMD EPYC, Intel Xeon).", "r²SCAN relaxation, 13 runs (88 to 108 atoms): 51 to 590 s each on 16 vCPUs (AMD EPYC, Intel Xeon).", "search for the boundary's structure with the learned potential PET-OMat, 3 runs (88 to 100 atoms): 73 to 100 s each on 16 vCPUs (AMD EPYC).", "r²SCAN relaxation (100 atoms): 377 s on 60 vCPUs (AMD EPYC)."]}